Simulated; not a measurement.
{"material": "B in Pd at 450 K", "family": "solutes at the grain boundaries of liners, plugs and other chip metals", "design": {"metal": "Pd", "solute": "B", "kelvin": 450}, "subject": "A solute's segregation to high-angle grain boundaries of a metal", "method": "The DFT code: r²SCAN with PAW at 420 eV and Gaussian smearing of 0.2 eV, extrapolated to none, with spin where the host is Co, and a starting spin on solutes that may keep one. One solute lies in a crystal of 96 to 128 atoms, or at one of three high-angle boundaries in a periodic bicrystal of 80 to 112. The learned potential PET-OMat (or PET-MAD, for Ti, and for O and F in Co, Mo and W) picks up to four sites at each, and DFT relaxes them. The boundaries' widths, the harmonic vibrations and the thermal expansion come from such a potential. White and Coghlan's isotherm combines the sites. Each energy is corrected, from DFT's stress, for the strain that the cell would release if the grain could swell or the boundary widen. The boundary's stiffness is the potential's.", "check_against_measurements": {"summary": "No usable free energy of one solute was found measured in any of these metals, so the checks are on others. On fourteen pairs in Cu, Ni, Al, Pt and Nb, the change between two solutes was 0.28 eV off, against 0.46 for predicting no change, and on ten in Fe it was 0.55 against 0.35, mostly since P and S were 1.1 and 0.7 eV too strong, with nearly every large change in the right direction. The measured values were about 0.6 of ours, so the error grows with the strength. Four pairs in hcp metals were checked, which is too few for a verdict. Ca and Y in Mg (−0.37 and −0.25 eV) were near the −0.32 and −0.27 that we derived from single boundaries' profiles (Mouhib 2024, whose own value from the peak is about −0.16, and Robson 2016). Co and Cr in Zr were too strong by 1.2 and 0.5 eV, against tracer diffusion's −0.07 and 0 (Corvalán Moya 2007), and the cause is unchecked. In an as-grown Ru film, which needn't be at equilibrium, one impurity that segregates in our calculation wasn't enriched at the boundaries (Wang and co-workers). Nothing checks the deepest site or the added volume, and the clean boundaries' energies, which the reports print, failed a check against hot metals, by threefold in W and Mo.", "properties": {"free energy of segregation to the boundaries": {"bar": "unchecked", "least_change_taken_as_resolved": "0.7 eV"}}, "failed": {"a clean boundary's energy": "an error in a change of 0.60 in the logarithm, against a bar of 0.30 and 0.50 for predicting no change"}}, "limits": "Three ordered boundaries stand for a polycrystal's. The sites fill independently, so solutes neither attract nor repel one another, beyond their own images 5 to 10 Å away. Whether the solute would dissolve or precipitate isn't tested. A site is set aside if the boundary rebuilds around it and stays so without the solute. In the small cell one grain can slide about 1 Å towards a solute. Such sites are kept, and their number is rough. A solute with no preference comes out near −0.05 eV, since the sites that are counted can make several monolayers. The boundaries in Ti, hcp Co and Au include twins or other boundaries of low energy, since some that are more general rebuild in the potential. r²SCAN in the DFT code gives hcp Co a fault of −75 mJ/m², against a measured 27 (Korner 1983), and magnetises Pd, which is held nonmagnetic here. The causes are unchecked. A solute with spin starts from one state in each cell, and no lower one is sought. In test cells of non-magnetic metals, of which only Cu's had a grain boundary, other starts lowered none by more than 0.13 eV, except Co in Au (0.7 eV). At the twist boundaries of Ti and hcp Co, the k-mesh lacks some of the cell's symmetry along its long axis, which the DFT code may warn of. The effect wasn't measured.", "values": [{"property": "volume that one dissolved atom adds", "value": 8.963, "unit": "Å³"}, {"property": "free energy of segregation to the boundaries", "value": -0.289, "unit": "eV"}, {"property": "segregation energy at the deepest site that was calculated", "value": -0.558, "unit": "eV"}], "free_energy_of_segregation_eV_by_kelvin": {"400": -0.3, "500": -0.279, "600": -0.261, "700": -0.245, "800": -0.232, "900": -0.22}, "report": "Pd is fcc here, with a = 3.908 Å and a bulk modulus of 184 GPa.\nIn the grain, B (interstitial, 6 neighbours at 2.04 Å and the next at 3.41) changes the volume by +8.96 Å³, or +60% of one Pd atom's. The learned potential PET-OMat relaxed that cell, and r²SCAN's forces on it were too small to ask for a further step.\nThe energy to move one B from the grain to each site, without vibrations, so that a negative one attracts it. The learned potential PET-OMat picked and first relaxed these sites, and r²SCAN in the DFT code relaxed them further wherever its forces asked for that. A site's number names a place in that clean boundary, and is the same for every solute in this metal. Its count can take in other sites that are nearly alike.\n  Σ5(210) tilt, clean 0.96 J/m² at 0 K:\n    -0.56 eV, counted as 5.9 sites/nm² (interstitial, 6 neighbours at 2.06–2.14 Å and the next at 3.52)\n    -0.26 eV, counted as 5.9 sites/nm² (interstitial, 7 neighbours at 2.09–2.54 Å and the next at 2.99)\n    -0.25 eV, counted as 11.7 sites/nm² (interstitial, 6 neighbours at 2.03–2.18 Å and the next at 3.31)\n    -0.17 eV, counted as 5.9 sites/nm² (in place of one Pd, 0.5 Å from site 1, 7 neighbours at 2.08–2.39 Å and the next at 3.11)\n    Sites set aside, since the metal stayed rebuilt in the potential once the solute was gone: 3.\n  Σ9(221) tilt, clean 0.80 J/m² at 0 K:\n    -0.27 eV, counted as 4.4 sites/nm² (interstitial, with like sites only 2.75 Å apart, 6 neighbours at 2.12–2.22 Å and the next at 2.90)\n    -0.23 eV, counted as 4.4 sites/nm² (interstitial, with like sites only 2.75 Å apart, 6 neighbours at 2.12–2.21 Å and the next at 2.88)\n    -0.17 eV, counted as 8.7 sites/nm² (interstitial, with like sites only 2.75 Å apart, 6 neighbours at 2.05–2.08 Å and the next at 3.34)\n  Σ5(100) twist, clean 0.73 J/m² at 0 K:\n    -0.37 eV, counted as 10.5 sites/nm² (interstitial, with like sites only 2.76 Å apart, 6 neighbours at 2.07–2.27 Å and the next at 2.69)\n    -0.18 eV, counted as 5.2 sites/nm² (interstitial, 6 neighbours at 2.04–2.10 Å and the next at 3.48)\n    -0.14 eV, counted as 5.2 sites/nm² (interstitial, 6 neighbours at 2.03–2.15 Å and the next at 3.36)\nTo the three boundaries together, at 450 K and a quarter of a monolayer, the free energy of segregation is -0.29 eV. It would be -0.34 without the vibrations and thermal expansion, which are the learned potential's, on the structures that it relaxed.", "cells": [{"cell": "clean grain", "k_mesh": [6, 6, 6], "energy_eV": -754458.8097940629, "stress_GPa": [[-0.1881, 0.0, 0.0], [0.0, -0.1881, -0.0], [0.0, -0.0, -0.1881]], "total_site_moment_bohr_magnetons": 0.0, "start_made_by": "the ideal lattice", "start_angstrom": {"symbols": ["Pd", "Pd", "Pd", "Pd", "Pd", "Pd", "Pd", "Pd", "Pd", "Pd", "Pd", "Pd", "Pd", "Pd", "Pd", "Pd", "Pd", "Pd", "Pd", "Pd", "Pd", "Pd", "Pd", "Pd", "Pd", "Pd", "Pd", "Pd", "Pd", "Pd", "Pd", "Pd", "Pd", "Pd", "Pd", "Pd", "Pd", "Pd", "Pd", "Pd", "Pd", "Pd", "Pd", "Pd", "Pd", "Pd", "Pd", "Pd", "Pd", "Pd", "Pd", "Pd", "Pd", "Pd", "Pd", "Pd", "Pd", "Pd", "Pd", "Pd", "Pd", "Pd", "Pd", "Pd", "Pd", "Pd", "Pd", "Pd", "Pd", "Pd", "Pd", "Pd", "Pd", "Pd", "Pd", "Pd", "Pd", "Pd", "Pd", "Pd", "Pd", "Pd", "Pd", "Pd", "Pd", "Pd", "Pd", "Pd", "Pd", "Pd", "Pd", "Pd", "Pd", "Pd", "Pd", "Pd", "Pd", "Pd", "Pd", "Pd", "Pd", "Pd", "Pd", "Pd", "Pd", "Pd", "Pd", "Pd"], "cell": [[11.7243, 0.0, 0.0], [0.0, 11.7243, 0.0], [0.0, 0.0, 11.7243]], "positions": [[0.0, 0.0, 0.0], [0.0, 1.95405, 1.95405], [1.95405, 0.0, 1.95405], [1.95405, 1.95405, 0.0], [0.0, 0.0, 3.9081], [0.0, 1.95405, 5.86215], [1.95405, 0.0, 5.86215], [1.95405, 1.95405, 3.9081], [0.0, 0.0, 7.8162], [0.0, 1.95405, 9.77025], [1.95405, 0.0, 9.77025], [1.95405, 1.95405, 7.8162], [0.0, 3.9081, 0.0], [0.0, 5.86215, 1.95405], [1.95405, 3.9081, 1.95405], [1.95405, 5.86215, 0.0], [0.0, 3.9081, 3.9081], [0.0, 5.86215, 5.86215], [1.95405, 3.9081, 5.86215], [1.95405, 5.86215, 3.9081], [0.0, 3.9081, 7.8162], [0.0, 5.86215, 9.77025], [1.95405, 3.9081, 9.77025], [1.95405, 5.86215, 7.8162], [0.0, 7.8162, 0.0], [0.0, 9.77025, 1.95405], [1.95405, 7.8162, 1.95405], [1.95405, 9.77025, 0.0], [0.0, 7.8162, 3.9081], [0.0, 9.77025, 5.86215], [1.95405, 7.8162, 5.86215], [1.95405, 9.77025, 3.9081], [0.0, 7.8162, 7.8162], [0.0, 9.77025, 9.77025], [1.95405, 7.8162, 9.77025], [1.95405, 9.77025, 7.8162], [3.9081, 0.0, 0.0], [3.9081, 1.95405, 1.95405], [5.86215, 0.0, 1.95405], [5.86215, 1.95405, 0.0], [3.9081, 0.0, 3.9081], [3.9081, 1.95405, 5.86215], [5.86215, 0.0, 5.86215], [5.86215, 1.95405, 3.9081], [3.9081, 0.0, 7.8162], [3.9081, 1.95405, 9.77025], [5.86215, 0.0, 9.77025], [5.86215, 1.95405, 7.8162], [3.9081, 3.9081, 0.0], [3.9081, 5.86215, 1.95405], [5.86215, 3.9081, 1.95405], [5.86215, 5.86215, 0.0], [3.9081, 3.9081, 3.9081], [3.9081, 5.86215, 5.86215], [5.86215, 3.9081, 5.86215], [5.86215, 5.86215, 3.9081], [3.9081, 3.9081, 7.8162], [3.9081, 5.86215, 9.77025], [5.86215, 3.9081, 9.77025], [5.86215, 5.86215, 7.8162], [3.9081, 7.8162, 0.0], [3.9081, 9.77025, 1.95405], [5.86215, 7.8162, 1.95405], [5.86215, 9.77025, 0.0], [3.9081, 7.8162, 3.9081], [3.9081, 9.77025, 5.86215], [5.86215, 7.8162, 5.86215], [5.86215, 9.77025, 3.9081], [3.9081, 7.8162, 7.8162], [3.9081, 9.77025, 9.77025], [5.86215, 7.8162, 9.77025], [5.86215, 9.77025, 7.8162], [7.8162, 0.0, 0.0], [7.8162, 1.95405, 1.95405], [9.77025, 0.0, 1.95405], [9.77025, 1.95405, 0.0], [7.8162, 0.0, 3.9081], [7.8162, 1.95405, 5.86215], [9.77025, 0.0, 5.86215], [9.77025, 1.95405, 3.9081], [7.8162, 0.0, 7.8162], [7.8162, 1.95405, 9.77025], [9.77025, 0.0, 9.77025], [9.77025, 1.95405, 7.8162], [7.8162, 3.9081, 0.0], [7.8162, 5.86215, 1.95405], [9.77025, 3.9081, 1.95405], [9.77025, 5.86215, 0.0], [7.8162, 3.9081, 3.9081], [7.8162, 5.86215, 5.86215], [9.77025, 3.9081, 5.86215], [9.77025, 5.86215, 3.9081], [7.8162, 3.9081, 7.8162], [7.8162, 5.86215, 9.77025], [9.77025, 3.9081, 9.77025], [9.77025, 5.86215, 7.8162], [7.8162, 7.8162, 0.0], [7.8162, 9.77025, 1.95405], [9.77025, 7.8162, 1.95405], [9.77025, 9.77025, 0.0], [7.8162, 7.8162, 3.9081], [7.8162, 9.77025, 5.86215], [9.77025, 7.8162, 5.86215], [9.77025, 9.77025, 3.9081], [7.8162, 7.8162, 7.8162], [7.8162, 9.77025, 9.77025], [9.77025, 7.8162, 9.77025], [9.77025, 9.77025, 7.8162]]}, "relaxed_by_dft_angstrom": {"symbols": ["Pd", "Pd", "Pd", "Pd", "Pd", "Pd", "Pd", "Pd", "Pd", "Pd", "Pd", "Pd", "Pd", "Pd", "Pd", "Pd", "Pd", "Pd", "Pd", "Pd", "Pd", "Pd", "Pd", "Pd", "Pd", "Pd", "Pd", "Pd", "Pd", "Pd", "Pd", "Pd", "Pd", "Pd", "Pd", "Pd", "Pd", "Pd", "Pd", "Pd", "Pd", "Pd", "Pd", "Pd", "Pd", "Pd", "Pd", "Pd", "Pd", "Pd", "Pd", "Pd", "Pd", "Pd", "Pd", "Pd", "Pd", "Pd", "Pd", "Pd", "Pd", "Pd", "Pd", "Pd", "Pd", "Pd", "Pd", "Pd", "Pd", "Pd", "Pd", "Pd", "Pd", "Pd", "Pd", "Pd", "Pd", "Pd", "Pd", "Pd", "Pd", "Pd", "Pd", "Pd", "Pd", "Pd", "Pd", "Pd", "Pd", "Pd", "Pd", "Pd", "Pd", "Pd", "Pd", "Pd", "Pd", "Pd", "Pd", "Pd", "Pd", "Pd", "Pd", "Pd", "Pd", "Pd", "Pd", "Pd"], "cell": [[11.7243, 0.0, 0.0], [0.0, 11.7243, 0.0], [0.0, 0.0, 11.7243]], "positions": [[0.0, 0.0, 0.0], [0.0, 1.95405, 1.95405], [1.95405, 0.0, 1.95405], [1.95405, 1.95405, 0.0], [0.0, 0.0, 3.9081], [0.0, 1.95405, 5.86215], [1.95405, 0.0, 5.86215], [1.95405, 1.95405, 3.9081], [0.0, 0.0, 7.8162], [0.0, 1.95405, 9.77025], [1.95405, 0.0, 9.77025], [1.95405, 1.95405, 7.8162], [0.0, 3.9081, 0.0], [0.0, 5.86215, 1.95405], [1.95405, 3.9081, 1.95405], [1.95405, 5.86215, 0.0], [0.0, 3.9081, 3.9081], [0.0, 5.86215, 5.86215], [1.95405, 3.9081, 5.86215], [1.95405, 5.86215, 3.9081], [0.0, 3.9081, 7.8162], [0.0, 5.86215, 9.77025], [1.95405, 3.9081, 9.77025], [1.95405, 5.86215, 7.8162], [0.0, 7.8162, 0.0], [0.0, 9.77025, 1.95405], [1.95405, 7.8162, 1.95405], [1.95405, 9.77025, 0.0], [0.0, 7.8162, 3.9081], [0.0, 9.77025, 5.86215], [1.95405, 7.8162, 5.86215], [1.95405, 9.77025, 3.9081], [0.0, 7.8162, 7.8162], [0.0, 9.77025, 9.77025], [1.95405, 7.8162, 9.77025], [1.95405, 9.77025, 7.8162], [3.9081, 0.0, 0.0], [3.9081, 1.95405, 1.95405], [5.86215, 0.0, 1.95405], [5.86215, 1.95405, 0.0], [3.9081, 0.0, 3.9081], [3.9081, 1.95405, 5.86215], [5.86215, 0.0, 5.86215], [5.86215, 1.95405, 3.9081], [3.9081, 0.0, 7.8162], [3.9081, 1.95405, 9.77025], [5.86215, 0.0, 9.77025], [5.86215, 1.95405, 7.8162], [3.9081, 3.9081, 0.0], [3.9081, 5.86215, 1.95405], [5.86215, 3.9081, 1.95405], [5.86215, 5.86215, 0.0], [3.9081, 3.9081, 3.9081], [3.9081, 5.86215, 5.86215], [5.86215, 3.9081, 5.86215], [5.86215, 5.86215, 3.9081], [3.9081, 3.9081, 7.8162], [3.9081, 5.86215, 9.77025], [5.86215, 3.9081, 9.77025], [5.86215, 5.86215, 7.8162], [3.9081, 7.8162, 0.0], [3.9081, 9.77025, 1.95405], [5.86215, 7.8162, 1.95405], [5.86215, 9.77025, 0.0], [3.9081, 7.8162, 3.9081], [3.9081, 9.77025, 5.86215], [5.86215, 7.8162, 5.86215], [5.86215, 9.77025, 3.9081], [3.9081, 7.8162, 7.8162], [3.9081, 9.77025, 9.77025], [5.86215, 7.8162, 9.77025], [5.86215, 9.77025, 7.8162], [7.8162, 0.0, 0.0], [7.8162, 1.95405, 1.95405], [9.77025, 0.0, 1.95405], [9.77025, 1.95405, 0.0], [7.8162, 0.0, 3.9081], [7.8162, 1.95405, 5.86215], [9.77025, 0.0, 5.86215], [9.77025, 1.95405, 3.9081], [7.8162, 0.0, 7.8162], [7.8162, 1.95405, 9.77025], [9.77025, 0.0, 9.77025], [9.77025, 1.95405, 7.8162], [7.8162, 3.9081, 0.0], [7.8162, 5.86215, 1.95405], [9.77025, 3.9081, 1.95405], [9.77025, 5.86215, 0.0], [7.8162, 3.9081, 3.9081], [7.8162, 5.86215, 5.86215], [9.77025, 3.9081, 5.86215], [9.77025, 5.86215, 3.9081], [7.8162, 3.9081, 7.8162], [7.8162, 5.86215, 9.77025], [9.77025, 3.9081, 9.77025], [9.77025, 5.86215, 7.8162], [7.8162, 7.8162, 0.0], [7.8162, 9.77025, 1.95405], [9.77025, 7.8162, 1.95405], [9.77025, 9.77025, 0.0], [7.8162, 7.8162, 3.9081], [7.8162, 9.77025, 5.86215], [9.77025, 7.8162, 5.86215], [9.77025, 9.77025, 3.9081], [7.8162, 7.8162, 7.8162], [7.8162, 9.77025, 9.77025], [9.77025, 7.8162, 9.77025], [9.77025, 9.77025, 7.8162]]}}, {"cell": "grain with one B", "site": "interstitial, 6 neighbours at 2.04 Å and the next at 3.41", "energy_from_the_grain_eV": 0.0, "k_mesh": [6, 6, 6], "energy_eV": -754616.5819804666, "stress_GPa": [[-1.2142, 0.0, 0.0], [0.0, -1.2142, 0.0], [0.0, 0.0, -1.2142]], "total_site_moment_bohr_magnetons": 0.0, "start_made_by": "relaxation in the learned potential PET-OMat", "start_angstrom": {"symbols": ["Pd", "Pd", "Pd", "Pd", "Pd", "Pd", "Pd", "Pd", "Pd", "Pd", "Pd", "Pd", "Pd", "Pd", "Pd", "Pd", "Pd", "Pd", "Pd", "Pd", "Pd", "Pd", "Pd", "Pd", "Pd", "Pd", "Pd", "Pd", "Pd", "Pd", "Pd", "Pd", "Pd", "Pd", "Pd", "Pd", "Pd", "Pd", "Pd", "Pd", "Pd", "Pd", "Pd", "Pd", "Pd", "Pd", "Pd", "Pd", "Pd", "Pd", "Pd", "Pd", "Pd", "Pd", "Pd", "Pd", "Pd", "Pd", "Pd", "Pd", "Pd", "Pd", "Pd", "Pd", "Pd", "Pd", "Pd", "Pd", "Pd", "Pd", "Pd", "Pd", "Pd", "Pd", "Pd", "Pd", "Pd", "Pd", "Pd", "Pd", "Pd", "Pd", "Pd", "Pd", "Pd", "Pd", "Pd", "Pd", "Pd", "Pd", "Pd", "Pd", "Pd", "Pd", "Pd", "Pd", "Pd", "Pd", "Pd", "Pd", "Pd", "Pd", "Pd", "Pd", "Pd", "Pd", "Pd", "Pd", "B"], "cell": [[11.7243, 0.0, 0.0], [0.0, 11.7243, 0.0], [0.0, 0.0, 11.7243]], "positions": [[-0.087813, 0.002831, 0.005463], [-0.016047, 1.974287, 1.976919], [1.955409, 0.002831, 2.048685], [1.955409, 2.046053, 0.005463], [-0.016432, 0.002831, 3.929401], [-0.003135, 1.961375, 5.867613], [1.955409, 0.002831, 5.867613], [1.955409, 1.974672, 3.929401], [-0.016432, 0.002831, 7.805826], [-0.016047, 1.974287, 9.758307], [1.955409, 0.002831, 9.686542], [1.955409, 1.974672, 7.805826], [-0.016432, 3.926769, 0.005463], [-0.003135, 5.864981, 1.964007], [1.955409, 3.926769, 1.977304], [1.955409, 5.864981, 0.005463], [-0.0042, 3.917841, 3.920473], [-0.004597, 5.864981, 5.867613], [1.955409, 3.921917, 5.867613], [1.955409, 5.864981, 3.924549], [-0.0042, 3.917841, 7.814753], [-0.003135, 5.864981, 9.771219], [1.955409, 3.926769, 9.757922], [1.955409, 5.864981, 7.810677], [-0.016432, 7.803194, 0.005463], [-0.016047, 9.755675, 1.976919], [1.955409, 7.803194, 1.977304], [1.955409, 9.68391, 0.005463], [-0.0042, 7.812121, 3.920473], [-0.003135, 9.768587, 5.867613], [1.955409, 7.808045, 5.867613], [1.955409, 9.75529, 3.929401], [-0.0042, 7.812121, 7.814753], [-0.016047, 9.755675, 9.758307], [1.955409, 7.803194, 9.757922], [1.955409, 9.75529, 7.805826], [3.998631, 0.002831, 0.005463], [3.926865, 1.974287, 1.976919], [5.879346, 0.002831, 1.977304], [5.879346, 1.974672, 0.005463], [3.92725, 0.002831, 3.929401], [3.913953, 1.961375, 5.867613], [5.874495, 0.002831, 5.867613], [5.870419, 1.96244, 3.920473], [3.92725, 0.002831, 7.805826], [3.926865, 1.974287, 9.758307], [5.879346, 0.002831, 9.757922], [5.870419, 1.96244, 7.814753], [3.92725, 3.926769, 0.005463], [3.913953, 5.864981, 1.964007], [5.870419, 3.917841, 1.965072], [5.874495, 5.864981, 0.005463], [3.915018, 3.917841, 3.920473], [3.915415, 5.864981, 5.867613], [5.867055, 3.914477, 5.867613], [5.867055, 5.864981, 3.917109], [3.915018, 3.917841, 7.814753], [3.913953, 5.864981, 9.771219], [5.870419, 3.917841, 9.770155], [5.867055, 5.864981, 7.818117], [3.92725, 7.803194, 0.005463], [3.926865, 9.755675, 1.976919], [5.870419, 7.812121, 1.965072], [5.879346, 9.75529, 0.005463], [3.915018, 7.812121, 3.920473], [3.913953, 9.768587, 5.867613], [5.867055, 7.815485, 5.867613], [5.870419, 9.767523, 3.920473], [3.915018, 7.812121, 7.814753], [3.926865, 9.755675, 9.758307], [5.870419, 7.812121, 9.770155], [5.870419, 9.767523, 7.814753], [7.817559, 0.002831, 0.005463], [7.817559, 1.961375, 1.964007], [9.755772, 0.002831, 1.977304], [9.755772, 1.974672, 0.005463], [7.817559, 0.002831, 3.924549], [7.817559, 1.962837, 5.867613], [9.760623, 0.002831, 5.867613], [9.764699, 1.96244, 3.920473], [7.817559, 0.002831, 7.810677], [7.817559, 1.961375, 9.771219], [9.755772, 0.002831, 9.757922], [9.764699, 1.96244, 7.814753], [7.817559, 3.921917, 0.005463], [7.817559, 5.864981, 1.965469], [9.764699, 3.917841, 1.965072], [9.760623, 5.864981, 0.005463], [7.817559, 3.914477, 3.917109], [7.817559, 5.864981, 5.867613], [9.768063, 3.914477, 5.867613], [9.768063, 5.864981, 3.917109], [7.817559, 3.914477, 7.818117], [7.817559, 5.864981, 9.769757], [9.764699, 3.917841, 9.770155], [9.768063, 5.864981, 7.818117], [7.817559, 7.808045, 0.005463], [7.817559, 9.768587, 1.964007], [9.764699, 7.812121, 1.965072], [9.755772, 9.75529, 0.005463], [7.817559, 7.815485, 3.917109], [7.817559, 9.767125, 5.867613], [9.768063, 7.815485, 5.867613], [9.764699, 9.767523, 3.920473], [7.817559, 7.815485, 7.818117], [7.817559, 9.768587, 9.771219], [9.764699, 7.812121, 9.770155], [9.764699, 9.767523, 7.814753], [1.955409, 0.002831, 0.005463]]}, "relaxed_by_dft_angstrom": {"symbols": ["Pd", "Pd", "Pd", "Pd", "Pd", "Pd", "Pd", "Pd", "Pd", "Pd", "Pd", "Pd", "Pd", "Pd", "Pd", "Pd", "Pd", "Pd", "Pd", "Pd", "Pd", "Pd", "Pd", "Pd", "Pd", "Pd", "Pd", "Pd", "Pd", "Pd", "Pd", "Pd", "Pd", "Pd", "Pd", "Pd", "Pd", "Pd", "Pd", "Pd", "Pd", "Pd", "Pd", "Pd", "Pd", "Pd", "Pd", "Pd", "Pd", "Pd", "Pd", "Pd", "Pd", "Pd", "Pd", "Pd", "Pd", "Pd", "Pd", "Pd", "Pd", "Pd", "Pd", "Pd", "Pd", "Pd", "Pd", "Pd", "Pd", "Pd", "Pd", "Pd", "Pd", "Pd", "Pd", "Pd", "Pd", "Pd", "Pd", "Pd", "Pd", "Pd", "Pd", "Pd", "Pd", "Pd", "Pd", "Pd", "Pd", "Pd", "Pd", "Pd", "Pd", "Pd", "Pd", "Pd", "Pd", "Pd", "Pd", "Pd", "Pd", "Pd", "Pd", "Pd", "Pd", "Pd", "Pd", "Pd", "B"], "cell": [[11.7243, 0.0, 0.0], [0.0, 11.7243, 0.0], [0.0, 0.0, 11.7243]], "positions": [[-0.087813, 0.002831, 0.005463], [-0.016047, 1.974287, 1.976919], [1.955409, 0.002831, 2.048685], [1.955409, 2.046053, 0.005463], [-0.016432, 0.002831, 3.9294], [-0.003135, 1.961375, 5.867613], [1.955409, 0.002831, 5.867613], [1.955409, 1.974672, 3.9294], [-0.016432, 0.002831, 7.805826], [-0.016047, 1.974287, 9.758307], [1.955409, 0.002831, 9.686541], [1.955409, 1.974672, 7.805826], [-0.016432, 3.926768, 0.005463], [-0.003135, 5.864981, 1.964007], [1.955409, 3.926768, 1.977304], [1.955409, 5.864981, 0.005463], [-0.0042, 3.917841, 3.920473], [-0.004597, 5.864981, 5.867613], [1.955409, 3.921917, 5.867613], [1.955409, 5.864981, 3.924549], [-0.0042, 3.917841, 7.814753], [-0.003135, 5.864981, 9.771219], [1.955409, 3.926768, 9.757922], [1.955409, 5.864981, 7.810677], [-0.016432, 7.803194, 0.005463], [-0.016047, 9.755675, 1.976919], [1.955409, 7.803194, 1.977304], [1.955409, 9.683909, 0.005463], [-0.0042, 7.812121, 3.920473], [-0.003135, 9.768587, 5.867613], [1.955409, 7.808045, 5.867613], [1.955409, 9.75529, 3.9294], [-0.0042, 7.812121, 7.814753], [-0.016047, 9.755675, 9.758307], [1.955409, 7.803194, 9.757922], [1.955409, 9.75529, 7.805826], [3.998631, 0.002831, 0.005463], [3.926865, 1.974287, 1.976919], [5.879346, 0.002831, 1.977304], [5.879346, 1.974672, 0.005463], [3.92725, 0.002831, 3.9294], [3.913953, 1.961375, 5.867613], [5.874495, 0.002831, 5.867613], [5.870419, 1.96244, 3.920473], [3.92725, 0.002831, 7.805826], [3.926865, 1.974287, 9.758307], [5.879346, 0.002831, 9.757922], [5.870419, 1.96244, 7.814753], [3.92725, 3.926768, 0.005463], [3.913953, 5.864981, 1.964007], [5.870419, 3.917841, 1.965072], [5.874495, 5.864981, 0.005463], [3.915018, 3.917841, 3.920473], [3.915415, 5.864981, 5.867613], [5.867055, 3.914477, 5.867613], [5.867055, 5.864981, 3.917109], [3.915018, 3.917841, 7.814753], [3.913953, 5.864981, 9.771219], [5.870419, 3.917841, 9.770154], [5.867055, 5.864981, 7.818117], [3.92725, 7.803194, 0.005463], [3.926865, 9.755675, 1.976919], [5.870419, 7.812121, 1.965072], [5.879346, 9.75529, 0.005463], [3.915018, 7.812121, 3.920473], [3.913953, 9.768587, 5.867613], [5.867055, 7.815485, 5.867613], [5.870419, 9.767522, 3.920473], [3.915018, 7.812121, 7.814753], [3.926865, 9.755675, 9.758307], [5.870419, 7.812121, 9.770154], [5.870419, 9.767522, 7.814753], [7.817559, 0.002831, 0.005463], [7.817559, 1.961375, 1.964007], [9.755772, 0.002831, 1.977304], [9.755772, 1.974672, 0.005463], [7.817559, 0.002831, 3.924549], [7.817559, 1.962837, 5.867613], [9.760623, 0.002831, 5.867613], [9.764699, 1.96244, 3.920473], [7.817559, 0.002831, 7.810677], [7.817559, 1.961375, 9.771219], [9.755772, 0.002831, 9.757922], [9.764699, 1.96244, 7.814753], [7.817559, 3.921917, 0.005463], [7.817559, 5.864981, 1.965469], [9.764699, 3.917841, 1.965072], [9.760623, 5.864981, 0.005463], [7.817559, 3.914477, 3.917109], [7.817559, 5.864981, 5.867613], [9.768063, 3.914477, 5.867613], [9.768063, 5.864981, 3.917109], [7.817559, 3.914477, 7.818117], [7.817559, 5.864981, 9.769757], [9.764699, 3.917841, 9.770154], [9.768063, 5.864981, 7.818117], [7.817559, 7.808045, 0.005463], [7.817559, 9.768587, 1.964007], [9.764699, 7.812121, 1.965072], [9.755772, 9.75529, 0.005463], [7.817559, 7.815485, 3.917109], [7.817559, 9.767125, 5.867613], [9.768063, 7.815485, 5.867613], [9.764699, 9.767522, 3.920473], [7.817559, 7.815485, 7.818117], [7.817559, 9.768587, 9.771219], [9.764699, 7.812121, 9.770154], [9.764699, 9.767522, 7.814753], [1.955409, 0.002831, 0.005463]]}}, {"cell": "clean Σ5(210) tilt boundary", "k_mesh": [4, 4, 2], "energy_eV": -614736.0621304845, "stress_GPa": [[2.4553, -0.009, 0.0613], [-0.009, 2.2455, 0.0176], [0.0613, 0.0176, -0.5007]], "total_site_moment_bohr_magnetons": 0.0, "start_made_by": "relaxation in the learned potential PET-OMat", "start_angstrom": {"symbols": ["Pd", "Pd", "Pd", "Pd", "Pd", "Pd", "Pd", "Pd", "Pd", "Pd", "Pd", "Pd", "Pd", "Pd", "Pd", "Pd", "Pd", "Pd", "Pd", "Pd", "Pd", "Pd", "Pd", "Pd", "Pd", "Pd", "Pd", "Pd", "Pd", "Pd", "Pd", "Pd", "Pd", "Pd", "Pd", "Pd", "Pd", "Pd", "Pd", "Pd", "Pd", "Pd", "Pd", "Pd", "Pd", "Pd", "Pd", "Pd", "Pd", "Pd", "Pd", "Pd", "Pd", "Pd", "Pd", "Pd", "Pd", "Pd", "Pd", "Pd", "Pd", "Pd", "Pd", "Pd", "Pd", "Pd", "Pd", "Pd", "Pd", "Pd", "Pd", "Pd", "Pd", "Pd", "Pd", "Pd", "Pd", "Pd", "Pd", "Pd", "Pd", "Pd", "Pd", "Pd", "Pd", "Pd", "Pd", "Pd"], "cell": [[7.8162, 0.0, 0.0], [0.0, 8.738777, 0.0], [-1.921483, 1.092347, 19.982565]], "positions": [[0.003328, 1.117722, 15.437052], [1.962753, 2.862383, 16.657819], [0.008077, 4.580934, 17.268816], [0.009167, 1.916829, 18.228467], [1.964155, 3.718393, 19.146506], [5.872721, 1.090583, 19.993841], [1.932519, 1.739813, 0.858611], [3.887507, 3.541377, 1.77665], [3.888597, 0.877273, 2.736301], [1.933921, 2.595823, 3.347298], [1.939297, 8.709873, 4.568064], [1.952086, 2.765202, 14.203869], [3.906492, 4.481781, 13.620165], [-0.002989, 1.815455, 12.638717], [1.949822, 3.610019, 11.7161], [1.949211, 0.979267, 10.899016], [-0.005713, 2.729103, 10.002558], [1.947464, 4.47894, 9.1061], [1.946852, 1.848188, 8.289016], [3.899663, 3.642751, 7.3664], [-0.009818, 0.976425, 6.384951], [1.944588, 2.693004, 5.801248], [1.957378, 5.48711, 15.437052], [3.916803, 7.231772, 16.657819], [1.962127, 8.950322, 17.268816], [1.963217, 6.286218, 18.228467], [3.918205, 8.087782, 19.146506], [0.010571, 5.459971, 19.993841], [3.886569, 6.109202, 0.858611], [5.841557, 7.910766, 1.77665], [5.842647, 5.246661, 2.736301], [3.887971, 6.965212, 3.347298], [3.893347, 4.340485, 4.568064], [3.906136, 7.134591, 14.203869], [5.860542, 8.85117, 13.620165], [1.951061, 6.184844, 12.638717], [3.903872, 7.979407, 11.7161], [3.903261, 5.348656, 10.899016], [1.948337, 7.098492, 10.002558], [3.901514, 8.848328, 9.1061], [3.900902, 6.217576, 8.289016], [5.853713, 8.01214, 7.3664], [1.944232, 5.345814, 6.384951], [3.898638, 7.062393, 5.801248], [3.911428, 1.117722, 15.437052], [5.870853, 2.862383, 16.657819], [3.916177, 4.580934, 17.268816], [3.917267, 1.916829, 18.228467], [5.872255, 3.718393, 19.146506], [1.964621, 1.090583, 19.993841], [5.840619, 1.739813, 0.858611], [-0.020593, 3.541377, 1.77665], [-0.019503, 0.877273, 2.736301], [5.842021, 2.595823, 3.347298], [5.847397, 8.709873, 4.568064], [5.860186, 2.765202, 14.203869], [-0.001608, 4.481781, 13.620165], [3.905111, 1.815455, 12.638717], [5.857922, 3.610019, 11.7161], [5.857311, 0.979267, 10.899016], [3.902387, 2.729103, 10.002558], [5.855564, 4.47894, 9.1061], [5.854952, 1.848188, 8.289016], [-0.008437, 3.642751, 7.3664], [3.898282, 0.976425, 6.384951], [5.852688, 2.693004, 5.801248], [5.865478, 5.48711, 15.437052], [0.008703, 7.231772, 16.657819], [5.870227, 8.950322, 17.268816], [5.871317, 6.286218, 18.228467], [0.010105, 8.087782, 19.146506], [3.918671, 5.459971, 19.993841], [-0.021531, 6.109202, 0.858611], [1.933457, 7.910766, 1.77665], [1.934547, 5.246661, 2.736301], [-0.020129, 6.965212, 3.347298], [-0.014753, 4.340485, 4.568064], [-0.001964, 7.134591, 14.203869], [1.952442, 8.85117, 13.620165], [5.859161, 6.184844, 12.638717], [-0.004228, 7.979407, 11.7161], [-0.004839, 5.348656, 10.899016], [5.856437, 7.098492, 10.002558], [-0.006586, 8.848328, 9.1061], [-0.007198, 6.217576, 8.289016], [1.945613, 8.01214, 7.3664], [5.852332, 5.345814, 6.384951], [-0.009462, 7.062393, 5.801248]]}, "relaxed_by_dft_angstrom": {"symbols": ["Pd", "Pd", "Pd", "Pd", "Pd", "Pd", "Pd", "Pd", "Pd", "Pd", "Pd", "Pd", "Pd", "Pd", "Pd", "Pd", "Pd", "Pd", "Pd", "Pd", "Pd", "Pd", "Pd", "Pd", "Pd", "Pd", "Pd", "Pd", "Pd", "Pd", "Pd", "Pd", "Pd", "Pd", "Pd", "Pd", "Pd", "Pd", "Pd", "Pd", "Pd", "Pd", "Pd", "Pd", "Pd", "Pd", "Pd", "Pd", "Pd", "Pd", "Pd", "Pd", "Pd", "Pd", "Pd", "Pd", "Pd", "Pd", "Pd", "Pd", "Pd", "Pd", "Pd", "Pd", "Pd", "Pd", "Pd", "Pd", "Pd", "Pd", "Pd", "Pd", "Pd", "Pd", "Pd", "Pd", "Pd", "Pd", "Pd", "Pd", "Pd", "Pd", "Pd", "Pd", "Pd", "Pd", "Pd", "Pd"], "cell": [[7.8162, 0.0, 0.0], [0.0, 8.738777, 0.0], [-1.921483, 1.092347, 19.982565]], "positions": [[0.003328, 1.117722, 15.437052], [1.962753, 2.862383, 16.657819], [0.008077, 4.580934, 17.268816], [0.009167, 1.916829, 18.228467], [1.964155, 3.718393, 19.146506], [5.872721, 1.090583, 19.993841], [1.932519, 1.739813, 0.858611], [3.887507, 3.541377, 1.77665], [3.888597, 0.877273, 2.736301], [1.933921, 2.595823, 3.347298], [1.939297, 8.709873, 4.568064], [1.952086, 2.765202, 14.203869], [3.906492, 4.481781, 13.620165], [-0.002989, 1.815455, 12.638717], [1.949822, 3.610019, 11.7161], [1.949211, 0.979267, 10.899016], [-0.005713, 2.729103, 10.002558], [1.947464, 4.47894, 9.1061], [1.946852, 1.848188, 8.289016], [3.899663, 3.642751, 7.3664], [-0.009818, 0.976425, 6.384951], [1.944588, 2.693004, 5.801248], [1.957378, 5.48711, 15.437052], [3.916803, 7.231772, 16.657819], [1.962127, 8.950322, 17.268816], [1.963217, 6.286218, 18.228467], [3.918205, 8.087782, 19.146506], [0.010571, 5.459971, 19.993841], [3.886569, 6.109202, 0.858611], [5.841557, 7.910766, 1.77665], [5.842647, 5.246661, 2.736301], [3.887971, 6.965212, 3.347298], [3.893347, 4.340485, 4.568064], [3.906136, 7.134591, 14.203869], [5.860542, 8.85117, 13.620165], [1.951061, 6.184844, 12.638717], [3.903872, 7.979407, 11.7161], [3.903261, 5.348656, 10.899016], [1.948337, 7.098492, 10.002558], [3.901514, 8.848328, 9.1061], [3.900902, 6.217576, 8.289016], [5.853713, 8.01214, 7.3664], [1.944232, 5.345814, 6.384951], [3.898638, 7.062393, 5.801248], [3.911428, 1.117722, 15.437052], [5.870853, 2.862383, 16.657819], [3.916177, 4.580934, 17.268816], [3.917267, 1.916829, 18.228467], [5.872255, 3.718393, 19.146506], [1.964621, 1.090583, 19.993841], [5.840619, 1.739813, 0.858611], [-0.020593, 3.541377, 1.77665], [-0.019503, 0.877273, 2.736301], [5.842021, 2.595823, 3.347298], [5.847397, 8.709873, 4.568064], [5.860186, 2.765202, 14.203869], [-0.001608, 4.481781, 13.620165], [3.905111, 1.815455, 12.638717], [5.857922, 3.610019, 11.7161], [5.857311, 0.979267, 10.899016], [3.902387, 2.729103, 10.002558], [5.855564, 4.47894, 9.1061], [5.854952, 1.848188, 8.289016], [-0.008437, 3.642751, 7.3664], [3.898282, 0.976425, 6.384951], [5.852688, 2.693004, 5.801248], [5.865478, 5.48711, 15.437052], [0.008703, 7.231772, 16.657819], [5.870227, 8.950322, 17.268816], [5.871317, 6.286218, 18.228467], [0.010105, 8.087782, 19.146506], [3.918671, 5.459971, 19.993841], [-0.021531, 6.109202, 0.858611], [1.933457, 7.910766, 1.77665], [1.934547, 5.246661, 2.736301], [-0.020129, 6.965212, 3.347298], [-0.014753, 4.340485, 4.568064], [-0.001964, 7.134591, 14.203869], [1.952442, 8.85117, 13.620165], [5.859161, 6.184844, 12.638717], [-0.004228, 7.979407, 11.7161], [-0.004839, 5.348656, 10.899016], [5.856437, 7.098492, 10.002558], [-0.006586, 8.848328, 9.1061], [-0.007198, 6.217576, 8.289016], [1.945613, 8.01214, 7.3664], [5.852332, 5.345814, 6.384951], [-0.009462, 7.062393, 5.801248]]}}, {"cell": "Σ5(210) tilt boundary with one B", "site": "interstitial, 6 neighbours at 2.06–2.14 Å and the next at 3.52", "energy_from_the_grain_eV": -0.558, "k_mesh": [4, 4, 2], "energy_eV": -614894.4056340959, "stress_GPa": [[1.5475, -0.0062, 0.0554], [-0.0062, 1.4256, -0.021], [0.0554, -0.021, -1.332]], "total_site_moment_bohr_magnetons": 0.0, "start_made_by": "relaxation in the learned potential PET-OMat", "start_angstrom": {"symbols": ["Pd", "Pd", "Pd", "Pd", "Pd", "Pd", "Pd", "Pd", "Pd", "Pd", "Pd", "Pd", "Pd", "Pd", "Pd", "Pd", "Pd", "Pd", "Pd", "Pd", "Pd", "Pd", "Pd", "Pd", "Pd", "Pd", "Pd", "Pd", "Pd", "Pd", "Pd", "Pd", "Pd", "Pd", "Pd", "Pd", "Pd", "Pd", "Pd", "Pd", "Pd", "Pd", "Pd", "Pd", "Pd", "Pd", "Pd", "Pd", "Pd", "Pd", "Pd", "Pd", "Pd", "Pd", "Pd", "Pd", "Pd", "Pd", "Pd", "Pd", "Pd", "Pd", "Pd", "Pd", "Pd", "Pd", "Pd", "Pd", "Pd", "Pd", "Pd", "Pd", "Pd", "Pd", "Pd", "Pd", "Pd", "Pd", "Pd", "Pd", "Pd", "Pd", "Pd", "Pd", "Pd", "Pd", "Pd", "Pd", "B"], "cell": [[7.8162, 0.0, 0.0], [0.0, 8.738777, 0.0], [-1.921483, 1.092347, 19.982565]], "positions": [[-0.008916, 1.115606, 15.458281], [1.974882, 2.797615, 16.688356], [-0.004161, 4.518262, 17.292593], [-0.003489, 1.86572, 18.256838], [1.945624, 3.670267, 19.186538], [5.864002, 1.045631, 20.037915], [1.920914, 1.693412, 0.896186], [3.87186, 3.49819, 1.811896], [3.876442, 0.838887, 2.769095], [1.92217, 2.556707, 3.379444], [1.928278, 8.715958, 4.591771], [1.964194, 2.785666, 14.22522], [3.894973, 4.515157, 13.562924], [-0.01397, 1.85205, 12.658494], [1.931599, 3.65196, 11.725274], [1.935509, 1.026994, 10.898377], [-0.016518, 2.777111, 10.014788], [1.93289, 4.531241, 9.116576], [1.934198, 1.903911, 8.299975], [3.888457, 3.703394, 7.384448], [-0.02132, 1.04189, 6.384087], [1.932988, 2.758252, 5.823946], [2.046314, 5.434462, 15.457755], [3.904799, 7.19705, 16.693348], [1.963679, 8.915848, 17.316107], [1.961973, 6.252699, 18.283643], [3.906922, 8.044406, 19.193514], [-0.001157, 5.415213, 20.028838], [3.874359, 6.066156, 0.903657], [5.829444, 7.869542, 1.815804], [5.830847, 5.206315, 2.768535], [3.877907, 6.925935, 3.382459], [3.882234, 4.345746, 4.591943], [3.894707, 7.183207, 14.21312], [5.833271, 8.903202, 13.604326], [1.949525, 6.241422, 12.629225], [3.892872, 8.026819, 11.714031], [3.892365, 5.392857, 10.889263], [1.937123, 7.150313, 10.002617], [3.890675, 8.903533, 9.108907], [3.889888, 6.271318, 8.299211], [5.842177, 8.074423, 7.378382], [1.932561, 5.409529, 6.392038], [3.886565, 7.126344, 5.825341], [3.899779, 1.08562, 15.458406], [5.832264, 2.798339, 16.687751], [3.90316, 4.528627, 17.358074], [3.904974, 1.87521, 18.286831], [5.867146, 3.669846, 19.186407], [1.950376, 1.045627, 20.037406], [5.829218, 1.694263, 0.903102], [-0.028767, 3.497882, 1.811987], [-0.031002, 0.838908, 2.769958], [5.829982, 2.558545, 3.378977], [5.834857, 8.71658, 4.590049], [5.824453, 2.784169, 14.224474], [-0.013236, 4.504014, 13.632187], [3.893413, 1.865061, 12.627852], [5.854134, 3.651732, 11.725283], [5.848897, 1.027112, 10.898451], [3.891505, 2.777973, 10.005163], [5.848233, 4.531138, 9.116538], [5.845722, 1.9038, 8.300048], [-0.019767, 3.702404, 7.383788], [3.886911, 1.042167, 6.388721], [5.840212, 2.758131, 5.823816], [5.754773, 5.433182, 15.455654], [-0.004716, 7.23416, 16.715432], [5.844517, 8.916334, 17.315985], [5.847512, 6.251817, 18.283765], [-0.001799, 8.043416, 19.2047], [3.907301, 5.411881, 20.047572], [-0.032275, 6.065924, 0.903746], [1.921793, 7.871851, 1.823756], [1.922608, 5.208374, 2.772571], [-0.034142, 6.926327, 3.381851], [-0.027025, 4.345318, 4.591551], [-0.013561, 7.225279, 14.194449], [1.956713, 8.903753, 13.605632], [5.837737, 6.241149, 12.629006], [-0.015637, 8.024162, 11.703176], [-0.016068, 5.396828, 10.907585], [5.845919, 7.150311, 10.002549], [-0.017544, 8.904685, 9.102273], [-0.018138, 6.272374, 8.298299], [1.93464, 8.074419, 7.378661], [5.841171, 5.409623, 6.392348], [-0.021363, 7.125736, 5.82393], [-0.007397, 5.503105, 15.459472]]}, "relaxed_by_dft_angstrom": {"symbols": ["Pd", "Pd", "Pd", "Pd", "Pd", "Pd", "Pd", "Pd", "Pd", "Pd", "Pd", "Pd", "Pd", "Pd", "Pd", "Pd", "Pd", "Pd", "Pd", "Pd", "Pd", "Pd", "Pd", "Pd", "Pd", "Pd", "Pd", "Pd", "Pd", "Pd", "Pd", "Pd", "Pd", "Pd", "Pd", "Pd", "Pd", "Pd", "Pd", "Pd", "Pd", "Pd", "Pd", "Pd", "Pd", "Pd", "Pd", "Pd", "Pd", "Pd", "Pd", "Pd", "Pd", "Pd", "Pd", "Pd", "Pd", "Pd", "Pd", "Pd", "Pd", "Pd", "Pd", "Pd", "Pd", "Pd", "Pd", "Pd", "Pd", "Pd", "Pd", "Pd", "Pd", "Pd", "Pd", "Pd", "Pd", "Pd", "Pd", "Pd", "Pd", "Pd", "Pd", "Pd", "Pd", "Pd", "Pd", "Pd", "B"], "cell": [[7.8162, 0.0, 0.0], [0.0, 8.738777, 0.0], [-1.921483, 1.092347, 19.982565]], "positions": [[-0.009279, 1.119498, 15.458348], [1.971639, 2.803231, 16.689884], [-0.004582, 4.527323, 17.306472], [-0.00308, 1.863395, 18.259586], [1.94694, 3.668587, 19.191354], [5.863702, 1.044218, 20.040144], [1.920629, 1.691364, 0.895794], [3.871197, 3.498232, 1.817049], [3.877672, 0.837697, 2.777137], [1.922103, 2.553804, 3.379016], [1.92995, 8.713791, 4.589456], [1.961221, 2.787695, 14.219063], [3.893927, 4.513497, 13.555738], [-0.015007, 1.845764, 12.655745], [1.931508, 3.643723, 11.716483], [1.934636, 1.018474, 10.900126], [-0.016926, 2.774697, 10.013127], [1.932123, 4.539361, 9.109356], [1.933975, 1.911152, 8.301633], [3.888532, 3.709699, 7.385446], [-0.020874, 1.042538, 6.371038], [1.934588, 2.760081, 5.827411], [2.048698, 5.431562, 15.456467], [3.904029, 7.198709, 16.694485], [1.964578, 8.917385, 17.317897], [1.961907, 6.250403, 18.285762], [3.906391, 8.044097, 19.194538], [-0.001355, 5.411729, 20.037706], [3.873142, 6.064095, 0.903735], [5.829773, 7.867682, 1.816484], [5.831662, 5.205509, 2.77648], [3.879132, 6.924357, 3.381632], [3.883702, 4.34559, 4.591251], [3.894033, 7.185135, 14.209506], [5.831703, 8.902941, 13.609506], [1.949001, 6.234701, 12.628155], [3.891933, 8.019822, 11.709005], [3.891503, 5.383717, 10.88575], [1.936068, 7.149003, 10.004046], [3.890479, 8.911489, 9.104493], [3.889833, 6.279945, 8.302152], [5.842842, 8.07918, 7.380835], [1.933438, 5.410621, 6.377662], [3.887736, 7.128663, 5.829923], [3.899033, 1.084646, 15.459146], [5.837862, 2.802578, 16.689529], [3.904273, 4.52913, 17.369395], [3.905357, 1.875644, 18.287116], [5.865288, 3.668635, 19.191266], [1.949971, 1.044291, 20.039887], [5.828785, 1.6926, 0.906094], [-0.027565, 3.497842, 1.816915], [-0.031062, 0.837638, 2.777947], [5.830262, 2.556584, 3.37953], [5.835696, 8.713224, 4.588016], [5.826062, 2.788444, 14.21867], [-0.013349, 4.510591, 13.624366], [3.892952, 1.859467, 12.626359], [5.85283, 3.64384, 11.71631], [5.848623, 1.018436, 10.900231], [3.890956, 2.775792, 10.00302], [5.848636, 4.53945, 9.109293], [5.846054, 1.91113, 8.301948], [-0.019059, 3.708613, 7.38415], [3.887961, 1.042408, 6.376005], [5.841584, 2.760775, 5.828012], [5.749069, 5.431554, 15.454651], [-0.002821, 7.240042, 16.714302], [5.843577, 8.916716, 17.317532], [5.848426, 6.250513, 18.2847], [-0.001645, 8.041604, 19.207228], [3.906855, 5.411468, 20.054555], [-0.031492, 6.063873, 0.903538], [1.922205, 7.872467, 1.826429], [1.923221, 5.208675, 2.783845], [-0.034451, 6.925119, 3.380374], [-0.02612, 4.344859, 4.590359], [-0.014984, 7.229496, 14.189938], [1.956426, 8.902476, 13.610109], [5.836937, 6.234641, 12.627396], [-0.01608, 8.017324, 11.696262], [-0.016302, 5.386349, 10.903684], [5.846, 7.14892, 10.003865], [-0.017793, 8.913078, 9.096694], [-0.017714, 6.280733, 8.300009], [1.93486, 8.079601, 7.381306], [5.841878, 5.411042, 6.378828], [-0.019684, 7.128023, 5.827171], [-0.0092, 5.50289, 15.461465]]}}, {"cell": "Σ5(210) tilt boundary with one B", "site": "interstitial, 7 neighbours at 2.09–2.54 Å and the next at 2.99", "energy_from_the_grain_eV": -0.255, "k_mesh": [4, 4, 2], "energy_eV": -614894.1151840533, "stress_GPa": [[1.9035, -0.0042, 0.0534], [-0.0042, 1.7396, -0.0278], [0.0534, -0.0278, -0.8586]], "total_site_moment_bohr_magnetons": 0.0, "start_made_by": "relaxation in the learned potential PET-OMat", "start_angstrom": {"symbols": ["Pd", "Pd", "Pd", "Pd", "Pd", "Pd", "Pd", "Pd", "Pd", "Pd", "Pd", "Pd", "Pd", "Pd", "Pd", "Pd", "Pd", "Pd", "Pd", "Pd", "Pd", "Pd", "Pd", "Pd", "Pd", "Pd", "Pd", "Pd", "Pd", "Pd", "Pd", "Pd", "Pd", "Pd", "Pd", "Pd", "Pd", "Pd", "Pd", "Pd", "Pd", "Pd", "Pd", "Pd", "Pd", "Pd", "Pd", "Pd", "Pd", "Pd", "Pd", "Pd", "Pd", "Pd", "Pd", "Pd", "Pd", "Pd", "Pd", "Pd", "Pd", "Pd", "Pd", "Pd", "Pd", "Pd", "Pd", "Pd", "Pd", "Pd", "Pd", "Pd", "Pd", "Pd", "Pd", "Pd", "Pd", "Pd", "Pd", "Pd", "Pd", "Pd", "Pd", "Pd", "Pd", "Pd", "Pd", "Pd", "B"], "cell": [[7.8162, 0.0, 0.0], [0.0, 8.738777, 0.0], [-1.921483, 1.092347, 19.982565]], "positions": [[0.009217, 1.122895, 15.441162], [1.98661, 2.935869, 16.638816], [0.014036, 4.644707, 17.305519], [0.015237, 1.982381, 18.227977], [1.968623, 3.779558, 19.147704], [5.877248, 1.151714, 20.021083], [1.939699, 1.796019, 0.862244], [3.896786, 3.599027, 1.777542], [3.895356, 0.938146, 2.758536], [1.940807, 2.656305, 3.343908], [1.945806, 8.722544, 4.579306], [1.902531, 2.70805, 14.16622], [3.91525, 4.406104, 13.829908], [0.005822, 1.756153, 12.595583], [1.961315, 3.575809, 11.702359], [1.964058, 0.935511, 10.880204], [0.003163, 2.690388, 9.984314], [1.960564, 4.439389, 9.103511], [1.956262, 1.811071, 8.279412], [3.907296, 3.607908, 7.357341], [-0.001911, 0.942292, 6.392819], [1.951193, 2.659557, 5.796613], [1.899606, 5.562162, 15.454727], [3.923411, 7.343388, 16.667692], [1.961507, 9.018975, 17.298013], [1.973977, 6.36263, 18.242268], [3.924908, 8.151259, 19.16851], [0.017789, 5.521878, 20.00238], [3.89588, 6.166102, 0.870648], [5.848719, 7.973081, 1.794554], [5.849609, 5.305798, 2.751492], [3.894918, 7.022022, 3.354107], [3.899069, 4.354396, 4.569861], [3.913775, 7.107512, 14.219442], [5.860881, 8.804019, 13.599744], [1.975835, 6.137082, 12.649769], [3.912672, 7.93541, 11.716551], [3.912288, 5.292444, 10.926858], [1.965449, 7.047651, 10.008208], [3.910098, 8.806153, 9.103349], [3.909508, 6.177393, 8.290743], [5.861362, 7.972762, 7.37117], [1.95222, 5.311933, 6.391412], [3.906147, 7.027602, 5.806202], [3.918216, 1.216487, 15.427794], [5.856729, 2.93553, 16.63952], [3.921801, 4.677229, 17.210737], [3.922879, 1.97837, 18.259991], [5.880996, 3.77924, 19.147874], [1.974422, 1.151732, 20.02111], [5.847516, 1.801399, 0.868465], [-0.016103, 3.599185, 1.777604], [-0.01238, 0.938178, 2.757696], [5.848984, 2.655654, 3.349638], [5.855613, 8.722273, 4.580452], [5.926815, 2.707382, 14.166574], [0.006385, 4.466951, 13.602895], [3.913285, 1.786881, 12.615997], [5.863537, 3.575458, 11.702854], [5.860238, 0.935631, 10.880599], [3.911055, 2.690269, 9.988561], [5.859741, 4.439181, 9.103033], [5.862635, 1.81061, 8.280668], [0.000315, 3.61, 7.360953], [3.906193, 0.94254, 6.389658], [5.861742, 2.66064, 5.800209], [5.935594, 5.561578, 15.455626], [0.014392, 7.303835, 16.667833], [5.8832, 9.019397, 17.299124], [5.873152, 6.362493, 18.242805], [0.017115, 8.157967, 19.1684], [3.925527, 5.512521, 19.990567], [-0.016591, 6.166155, 0.87086], [1.940025, 7.972377, 1.793306], [1.941443, 5.305371, 2.743116], [-0.013265, 7.021562, 3.355806], [-0.005954, 4.355177, 4.570657], [0.006392, 7.126709, 14.196646], [1.96826, 8.804316, 13.600456], [5.851411, 6.137219, 12.650309], [0.004668, 7.928171, 11.699531], [0.00354, 5.307615, 10.900301], [5.857112, 7.047858, 10.008134], [0.002258, 8.804913, 9.104251], [0.001193, 6.178002, 8.296097], [1.954452, 7.972872, 7.371221], [5.860099, 5.312234, 6.390599], [-0.001274, 7.027971, 5.809888], [3.91901, 3.309647, 15.602529]]}, "relaxed_by_dft_angstrom": {"symbols": ["Pd", "Pd", "Pd", "Pd", "Pd", "Pd", "Pd", "Pd", "Pd", "Pd", "Pd", "Pd", "Pd", "Pd", "Pd", "Pd", "Pd", "Pd", "Pd", "Pd", "Pd", "Pd", "Pd", "Pd", "Pd", "Pd", "Pd", "Pd", "Pd", "Pd", "Pd", "Pd", "Pd", "Pd", "Pd", "Pd", "Pd", "Pd", "Pd", "Pd", "Pd", "Pd", "Pd", "Pd", "Pd", "Pd", "Pd", "Pd", "Pd", "Pd", "Pd", "Pd", "Pd", "Pd", "Pd", "Pd", "Pd", "Pd", "Pd", "Pd", "Pd", "Pd", "Pd", "Pd", "Pd", "Pd", "Pd", "Pd", "Pd", "Pd", "Pd", "Pd", "Pd", "Pd", "Pd", "Pd", "Pd", "Pd", "Pd", "Pd", "Pd", "Pd", "Pd", "Pd", "Pd", "Pd", "Pd", "Pd", "B"], "cell": [[7.8162, 0.0, 0.0], [0.0, 8.738777, 0.0], [-1.921483, 1.092347, 19.982565]], "positions": [[0.009025, 1.131853, 15.446672], [1.985004, 2.935004, 16.639127], [0.014347, 4.649013, 17.298279], [0.016258, 1.985435, 18.232629], [1.964771, 3.78058, 19.148149], [5.87524, 1.152088, 20.023009], [1.938904, 1.79619, 0.863873], [3.897488, 3.600519, 1.778988], [3.894476, 0.937922, 2.768166], [1.940871, 2.655923, 3.341971], [1.946291, 8.719799, 4.580176], [1.913628, 2.70768, 14.159858], [3.912996, 4.4161, 13.81459], [0.004328, 1.754639, 12.597988], [1.960006, 3.566892, 11.69367], [1.962091, 0.925512, 10.881168], [0.002594, 2.688007, 9.982596], [1.960412, 4.445733, 9.096142], [1.956107, 1.817883, 8.280522], [3.907841, 3.61251, 7.357406], [-0.000576, 0.944106, 6.382008], [1.953151, 2.660912, 5.799804], [1.91614, 5.58212, 15.460924], [3.923354, 7.340898, 16.667427], [1.960066, 9.018238, 17.303335], [1.971614, 6.362142, 18.243549], [3.924353, 8.148856, 19.169784], [0.016995, 5.523086, 20.004796], [3.896143, 6.165665, 0.871433], [5.849354, 7.975512, 1.798763], [5.849372, 5.305963, 2.763432], [3.894138, 7.021829, 3.352522], [3.900045, 4.352854, 4.568753], [3.913859, 7.119901, 14.209143], [5.868664, 8.803426, 13.605634], [1.970076, 6.130101, 12.647576], [3.911828, 7.923475, 11.708172], [3.911412, 5.282952, 10.927305], [1.964387, 7.043739, 10.008016], [3.909683, 8.812958, 9.097158], [3.909814, 6.181894, 8.292399], [5.861391, 7.978268, 7.373723], [1.953864, 5.314753, 6.378897], [3.90849, 7.029902, 5.809155], [3.917541, 1.206791, 15.430922], [5.861881, 2.933732, 16.641482], [3.922556, 4.669083, 17.228056], [3.923095, 1.973679, 18.261969], [5.884542, 3.780946, 19.148788], [1.975098, 1.151892, 20.023985], [5.847453, 1.802072, 0.865796], [-0.017123, 3.601235, 1.779698], [-0.01121, 0.938281, 2.768246], [5.848669, 2.653962, 3.346988], [5.857023, 8.720955, 4.581502], [5.912368, 2.709115, 14.160496], [0.005956, 4.457649, 13.619944], [3.912352, 1.770205, 12.609428], [5.862766, 3.566686, 11.693624], [5.860294, 0.925583, 10.881441], [3.910443, 2.687864, 9.988002], [5.859684, 4.445538, 9.095615], [5.862944, 1.817188, 8.281876], [0.001058, 3.615814, 7.35927], [3.906828, 0.944759, 6.378165], [5.862852, 2.661813, 5.803778], [5.919242, 5.580253, 15.460836], [0.014333, 7.310244, 16.666498], [5.884821, 9.018032, 17.30434], [5.875362, 6.362205, 18.24444], [0.016615, 8.160427, 19.170262], [3.925045, 5.512386, 19.994757], [-0.018248, 6.16587, 0.871976], [1.939337, 7.972733, 1.792514], [1.941867, 5.304978, 2.751093], [-0.012752, 7.020544, 3.356251], [-0.0052, 4.354871, 4.569886], [0.005309, 7.116612, 14.193316], [1.958773, 8.80293, 13.606086], [5.855451, 6.129707, 12.647521], [0.003393, 7.921888, 11.693077], [0.002986, 5.294601, 10.902801], [5.856981, 7.043843, 10.007817], [0.00224, 8.812006, 9.10088], [0.001606, 6.183735, 8.299253], [1.955848, 7.977971, 7.37308], [5.860618, 5.314537, 6.377682], [-0.000296, 7.030432, 5.815683], [3.926273, 3.311346, 15.592917]]}}, {"cell": "Σ5(210) tilt boundary with one B", "site": "interstitial, 6 neighbours at 2.03–2.18 Å and the next at 3.31", "energy_from_the_grain_eV": -0.247, "k_mesh": [4, 4, 2], "energy_eV": -614894.0983329945, "stress_GPa": [[1.4077, -0.0049, 0.0573], [-0.0049, 0.8839, -0.131], [0.0573, -0.131, -1.2326]], "total_site_moment_bohr_magnetons": 0.0, "start_made_by": "relaxation in the learned potential PET-OMat", "start_angstrom": {"symbols": ["Pd", "Pd", "Pd", "Pd", "Pd", "Pd", "Pd", "Pd", "Pd", "Pd", "Pd", "Pd", "Pd", "Pd", "Pd", "Pd", "Pd", "Pd", "Pd", "Pd", "Pd", "Pd", "Pd", "Pd", "Pd", "Pd", "Pd", "Pd", "Pd", "Pd", "Pd", "Pd", "Pd", "Pd", "Pd", "Pd", "Pd", "Pd", "Pd", "Pd", "Pd", "Pd", "Pd", "Pd", "Pd", "Pd", "Pd", "Pd", "Pd", "Pd", "Pd", "Pd", "Pd", "Pd", "Pd", "Pd", "Pd", "Pd", "Pd", "Pd", "Pd", "Pd", "Pd", "Pd", "Pd", "Pd", "Pd", "Pd", "Pd", "Pd", "Pd", "Pd", "Pd", "Pd", "Pd", "Pd", "Pd", "Pd", "Pd", "Pd", "Pd", "Pd", "Pd", "Pd", "Pd", "Pd", "Pd", "Pd", "B"], "cell": [[7.8162, 0.0, 0.0], [0.0, 8.738777, 0.0], [-1.921483, 1.092347, 19.982565]], "positions": [[0.004128, 1.103094, 15.450271], [1.96428, 2.804406, 16.66491], [0.008992, 4.523075, 17.254208], [0.012263, 1.860589, 18.234296], [1.967199, 3.659092, 19.13959], [5.875549, 1.03625, 19.988886], [1.93804, 1.686418, 0.858146], [3.890529, 3.483392, 1.758909], [3.890737, 0.826689, 2.723554], [1.936109, 2.550224, 3.347837], [1.923955, 8.767184, 4.553892], [1.948801, 2.794136, 14.216544], [3.905305, 4.509452, 13.625106], [-0.004767, 1.844001, 12.666526], [1.948909, 3.650994, 11.739863], [1.952031, 1.01796, 10.934086], [-0.006221, 2.771589, 10.04678], [1.930025, 4.534002, 9.138007], [1.935766, 1.900761, 8.33504], [3.898962, 3.61535, 7.438487], [-0.009474, 1.057205, 6.449179], [1.908952, 2.730406, 5.812669], [1.956694, 5.471318, 15.435911], [3.919471, 7.178253, 16.662924], [1.963956, 8.89317, 17.270613], [1.965396, 6.223448, 18.218096], [3.923608, 8.032848, 19.143803], [0.01167, 5.401221, 19.977512], [3.889454, 6.046985, 0.828989], [5.850773, 7.853689, 1.772081], [5.844263, 5.18862, 2.706489], [3.890209, 6.905854, 3.297891], [3.893872, 4.295905, 4.541358], [3.903731, 7.155716, 14.212422], [5.859046, 8.87683, 13.647019], [1.951686, 6.22248, 12.644766], [3.903367, 8.016814, 11.735], [3.902555, 5.394591, 10.904891], [1.95173, 7.147861, 10.012482], [3.900995, 8.904581, 9.12847], [3.899962, 6.270095, 8.280611], [5.855615, 8.093588, 7.387661], [1.847722, 5.413753, 6.335618], [3.896178, 7.266045, 5.739114], [3.911263, 1.10353, 15.452821], [5.873252, 2.803384, 16.668682], [3.919249, 4.523074, 17.252623], [3.918435, 1.860889, 18.23394], [5.874869, 3.661185, 19.145872], [1.967717, 1.033049, 19.995559], [5.84091, 1.686221, 0.858288], [-0.018496, 3.484733, 1.763898], [-0.016582, 0.821683, 2.706772], [5.845638, 2.54854, 3.348557], [5.865215, 8.766175, 4.554265], [5.859546, 2.794942, 14.21905], [-0.003004, 4.510914, 13.620455], [3.904563, 1.841121, 12.673772], [5.857341, 3.651041, 11.740663], [5.853051, 1.01807, 10.934117], [3.90192, 2.775465, 10.053954], [5.871402, 4.534208, 9.137796], [5.865002, 1.900512, 8.335196], [-0.009012, 3.683734, 7.410833], [3.89725, 1.077603, 6.412622], [5.885477, 2.729737, 5.813084], [5.866135, 5.471897, 15.436172], [0.010328, 7.178219, 16.663458], [5.872466, 8.893463, 17.268048], [5.873424, 6.226244, 18.223831], [0.010429, 8.032667, 19.144327], [3.923467, 5.401436, 19.97688], [-0.018699, 6.05466, 0.851078], [1.928976, 7.853569, 1.772337], [1.936823, 5.189428, 2.705704], [-0.018571, 6.894604, 3.353352], [-0.013976, 4.293897, 4.531896], [-0.003894, 7.154385, 14.212974], [1.951305, 8.87654, 13.644295], [5.85581, 6.22296, 12.644951], [-0.005133, 8.019444, 11.742358], [-0.005846, 5.403446, 10.911636], [5.85212, 7.148278, 10.012415], [-0.00705, 8.891383, 9.151911], [-0.008267, 6.283595, 8.285205], [1.942582, 8.093532, 7.388567], [5.948298, 5.413834, 6.336284], [-0.010131, 7.237706, 5.788119], [3.898415, 5.325261, 6.342394]]}, "relaxed_by_dft_angstrom": {"symbols": ["Pd", "Pd", "Pd", "Pd", "Pd", "Pd", "Pd", "Pd", "Pd", "Pd", "Pd", "Pd", "Pd", "Pd", "Pd", "Pd", "Pd", "Pd", "Pd", "Pd", "Pd", "Pd", "Pd", "Pd", "Pd", "Pd", "Pd", "Pd", "Pd", "Pd", "Pd", "Pd", "Pd", "Pd", "Pd", "Pd", "Pd", "Pd", "Pd", "Pd", "Pd", "Pd", "Pd", "Pd", "Pd", "Pd", "Pd", "Pd", "Pd", "Pd", "Pd", "Pd", "Pd", "Pd", "Pd", "Pd", "Pd", "Pd", "Pd", "Pd", "Pd", "Pd", "Pd", "Pd", "Pd", "Pd", "Pd", "Pd", "Pd", "Pd", "Pd", "Pd", "Pd", "Pd", "Pd", "Pd", "Pd", "Pd", "Pd", "Pd", "Pd", "Pd", "Pd", "Pd", "Pd", "Pd", "Pd", "Pd", "B"], "cell": [[7.8162, 0.0, 0.0], [0.0, 8.738777, 0.0], [-1.921483, 1.092347, 19.982565]], "positions": [[0.003332, 1.10525, 15.451406], [1.964357, 2.8023, 16.664842], [0.007985, 4.520586, 17.24731], [0.011572, 1.857169, 18.232773], [1.966162, 3.655852, 19.138637], [5.874759, 1.030853, 19.989091], [1.937112, 1.680657, 0.856571], [3.889751, 3.479374, 1.754747], [3.891293, 0.820314, 2.735838], [1.932385, 2.543198, 3.341794], [1.920136, 8.765115, 4.551888], [1.948682, 2.798664, 14.211336], [3.905349, 4.510997, 13.635949], [-0.004581, 1.842764, 12.664462], [1.949397, 3.649273, 11.73582], [1.952737, 1.014322, 10.94075], [-0.006294, 2.777466, 10.044624], [1.930768, 4.548863, 9.135897], [1.937872, 1.910214, 8.340468], [3.900326, 3.631316, 7.435742], [-0.008936, 1.058477, 6.453463], [1.908533, 2.729677, 5.814694], [1.956881, 5.472017, 15.43734], [3.919394, 7.177362, 16.665306], [1.963473, 8.890702, 17.264156], [1.964923, 6.220318, 18.217851], [3.92055, 8.031364, 19.145347], [0.010966, 5.39786, 19.975145], [3.888649, 6.045146, 0.830613], [5.846857, 7.849514, 1.777835], [5.845267, 5.182255, 2.702012], [3.889604, 6.889851, 3.310119], [3.894969, 4.27157, 4.52902], [3.904689, 7.159736, 14.210185], [5.859812, 8.878729, 13.659193], [1.952573, 6.220149, 12.646444], [3.902753, 8.013466, 11.734785], [3.902285, 5.393719, 10.909049], [1.951472, 7.153895, 10.014649], [3.901031, 8.913291, 9.128756], [3.900704, 6.276651, 8.276497], [5.858163, 8.099911, 7.394974], [1.84751, 5.417113, 6.327584], [3.898553, 7.280486, 5.749575], [3.911423, 1.10501, 15.452562], [5.872385, 2.801414, 16.667666], [3.918751, 4.52044, 17.246476], [3.918182, 1.856981, 18.232745], [5.874141, 3.657218, 19.143784], [1.96665, 1.031093, 19.995505], [5.840436, 1.680643, 0.856466], [-0.018124, 3.481723, 1.758913], [-0.016985, 0.813813, 2.706807], [5.848666, 2.543783, 3.341689], [5.870987, 8.766076, 4.552198], [5.860214, 2.799526, 14.212919], [-0.002809, 4.512963, 13.629926], [3.904251, 1.840201, 12.671402], [5.856138, 3.649103, 11.736212], [5.852058, 1.014125, 10.940634], [3.901853, 2.779745, 10.050869], [5.871472, 4.548589, 9.136651], [5.863682, 1.910253, 8.340431], [-0.00841, 3.690509, 7.412499], [3.898792, 1.088575, 6.417836], [5.889853, 2.729101, 5.814474], [5.86573, 5.473573, 15.437935], [0.009477, 7.17788, 16.665641], [5.871626, 8.891322, 17.26303], [5.873009, 6.22368, 18.224282], [0.011672, 8.031495, 19.145602], [3.922234, 5.397742, 19.975059], [-0.019529, 6.052768, 0.848553], [1.93245, 7.849495, 1.777726], [1.93618, 5.181845, 2.702375], [-0.018196, 6.884016, 3.352242], [-0.013157, 4.29152, 4.525103], [-0.003519, 7.157207, 14.210416], [1.95123, 8.87865, 13.658553], [5.855243, 6.219943, 12.646304], [-0.00529, 8.01527, 11.742352], [-0.005681, 5.399793, 10.916415], [5.851764, 7.153677, 10.014692], [-0.007039, 8.905299, 9.156297], [-0.007605, 6.294635, 8.291135], [1.940678, 8.099708, 7.394852], [5.949037, 5.416757, 6.328376], [-0.00986, 7.237847, 5.789174], [3.898208, 5.32738, 6.312206]]}}, {"cell": "Σ5(210) tilt boundary with one B", "site": "in place of one Pd, 0.5 Å from site 1, 7 neighbours at 2.08–2.39 Å and the next at 3.11", "energy_from_the_grain_eV": -0.17, "k_mesh": [4, 4, 2], "energy_eV": -607908.2168551323, "stress_GPa": [[3.2954, -0.0004, 0.0572], [-0.0004, 3.6397, -0.0495], [0.0572, -0.0495, 1.4687]], "total_site_moment_bohr_magnetons": 0.0, "start_made_by": "relaxation in the learned potential PET-OMat", "start_angstrom": {"symbols": ["Pd", "Pd", "Pd", "Pd", "Pd", "Pd", "Pd", "Pd", "Pd", "Pd", "Pd", "Pd", "Pd", "Pd", "Pd", "Pd", "Pd", "Pd", "Pd", "Pd", "Pd", "Pd", "Pd", "Pd", "Pd", "Pd", "Pd", "Pd", "Pd", "Pd", "Pd", "Pd", "Pd", "Pd", "Pd", "Pd", "Pd", "Pd", "Pd", "Pd", "Pd", "Pd", "Pd", "B", "Pd", "Pd", "Pd", "Pd", "Pd", "Pd", "Pd", "Pd", "Pd", "Pd", "Pd", "Pd", "Pd", "Pd", "Pd", "Pd", "Pd", "Pd", "Pd", "Pd", "Pd", "Pd", "Pd", "Pd", "Pd", "Pd", "Pd", "Pd", "Pd", "Pd", "Pd", "Pd", "Pd", "Pd", "Pd", "Pd", "Pd", "Pd", "Pd", "Pd", "Pd", "Pd", "Pd", "Pd"], "cell": [[7.8162, 0.0, 0.0], [0.0, 8.738777, 0.0], [-1.921483, 1.092347, 19.982565]], "positions": [[0.00254, 1.130563, 15.430085], [1.963699, 2.827922, 16.648739], [0.00746, 4.542827, 17.310706], [0.01785, 1.85329, 18.227964], [1.965874, 3.655654, 19.153958], [5.874966, 0.994773, 19.988859], [1.943355, 1.641546, 0.856372], [3.889789, 3.41147, 1.777593], [3.889259, 0.785927, 2.88196], [1.869311, 2.488144, 3.346703], [1.710173, 8.714805, 4.555604], [1.948108, 2.843594, 14.18485], [3.905067, 4.560464, 13.603723], [-0.005504, 1.891484, 12.614459], [1.948479, 3.683858, 11.67696], [1.952315, 1.042977, 10.887031], [-0.006916, 2.794626, 9.947721], [1.96442, 4.542158, 9.015017], [1.946501, 1.857044, 8.265809], [3.898154, 3.611364, 7.31514], [-0.011816, 0.968123, 6.458849], [1.878159, 2.752144, 5.824892], [1.956154, 5.503489, 15.462349], [3.91803, 7.186974, 16.702343], [1.963576, 8.90536, 17.273739], [1.963978, 6.247714, 18.300702], [3.88757, 8.03282, 19.219324], [0.025389, 5.415833, 20.072556], [3.889186, 6.050915, 1.048682], [5.741913, 7.807072, 1.903084], [5.744304, 5.213884, 2.893397], [3.88814, 7.023851, 4.173005], [3.892155, 3.937973, 4.471206], [3.905023, 7.204758, 14.232379], [5.859923, 8.922668, 13.602672], [1.95426, 6.254509, 12.630761], [3.902901, 8.039197, 11.718197], [3.903254, 5.413056, 10.850481], [1.979544, 7.162294, 9.964717], [3.899916, 8.913543, 9.06979], [3.898667, 6.250452, 8.151834], [5.726414, 8.014334, 7.234159], [2.311001, 5.578378, 5.96578], [3.897734, 7.250863, 6.246192], [3.912716, 1.132529, 15.431654], [5.872045, 2.823668, 16.663595], [3.91921, 4.542536, 17.309721], [3.911106, 1.853842, 18.228293], [5.874164, 3.659324, 19.176532], [1.966684, 1.023492, 20.039317], [5.833959, 1.641425, 0.856632], [-0.019674, 3.52806, 1.803975], [-0.017836, 0.775045, 2.597207], [5.910436, 2.485809, 3.34761], [6.075029, 8.712201, 4.556934], [5.860847, 2.844444, 14.195069], [-0.002574, 4.562358, 13.593093], [3.905432, 1.894811, 12.62247], [5.857327, 3.682403, 11.680749], [5.8528, 1.042192, 10.886275], [3.901997, 2.790185, 9.965951], [5.835978, 4.542962, 9.015019], [5.853459, 1.857828, 8.266388], [-0.009966, 3.820766, 7.316375], [3.896355, 0.863357, 6.001486], [5.913487, 2.753701, 5.825168], [5.867603, 5.499607, 15.460357], [0.009463, 7.188597, 16.697622], [5.871296, 8.903187, 17.285621], [5.873653, 6.250934, 18.298655], [0.04524, 8.032595, 19.218124], [3.908317, 5.415922, 20.071022], [-0.019317, 6.071122, 0.923872], [2.036247, 7.806163, 1.901457], [2.036247, 5.214044, 2.893012], [-0.017749, 6.883446, 3.383251], [-0.015355, 4.35888, 4.578624], [-0.003539, 7.202889, 14.223238], [1.951193, 8.922433, 13.603799], [5.854002, 6.254838, 12.631075], [-0.004532, 8.033959, 11.70467], [-0.006775, 5.413545, 10.862746], [5.823798, 7.162794, 9.964176], [-0.007003, 8.876328, 9.089981], [-0.006916, 6.299129, 8.311969], [2.070139, 8.013794, 7.232338], [5.4747, 5.584604, 5.957039], [-0.011609, 6.94638, 5.867041]]}, "relaxed_by_dft_angstrom": {"symbols": ["Pd", "Pd", "Pd", "Pd", "Pd", "Pd", "Pd", "Pd", "Pd", "Pd", "Pd", "Pd", "Pd", "Pd", "Pd", "Pd", "Pd", "Pd", "Pd", "Pd", "Pd", "Pd", "Pd", "Pd", "Pd", "Pd", "Pd", "Pd", "Pd", "Pd", "Pd", "Pd", "Pd", "Pd", "Pd", "Pd", "Pd", "Pd", "Pd", "Pd", "Pd", "Pd", "Pd", "B", "Pd", "Pd", "Pd", "Pd", "Pd", "Pd", "Pd", "Pd", "Pd", "Pd", "Pd", "Pd", "Pd", "Pd", "Pd", "Pd", "Pd", "Pd", "Pd", "Pd", "Pd", "Pd", "Pd", "Pd", "Pd", "Pd", "Pd", "Pd", "Pd", "Pd", "Pd", "Pd", "Pd", "Pd", "Pd", "Pd", "Pd", "Pd", "Pd", "Pd", "Pd", "Pd", "Pd", "Pd"], "cell": [[7.8162, 0.0, 0.0], [0.0, 8.738777, 0.0], [-1.921483, 1.092347, 19.982565]], "positions": [[0.001082, 1.133755, 15.427945], [1.964384, 2.827456, 16.647073], [0.006073, 4.53988, 17.306938], [0.020834, 1.850196, 18.224503], [1.964908, 3.653001, 19.152675], [5.873888, 0.992424, 19.980558], [1.942914, 1.640646, 0.853823], [3.88919, 3.418452, 1.780454], [3.889773, 0.775519, 2.876696], [1.877001, 2.492336, 3.341352], [1.72333, 8.723595, 4.545953], [1.946075, 2.848942, 14.178226], [3.905185, 4.559861, 13.611369], [-0.006312, 1.886364, 12.613657], [1.94975, 3.683919, 11.669036], [1.955917, 1.037286, 10.895918], [-0.007363, 2.799068, 9.954785], [1.964997, 4.553654, 9.003783], [1.942437, 1.86402, 8.274266], [3.899199, 3.613618, 7.31899], [-0.011145, 0.969288, 6.45432], [1.882423, 2.740581, 5.823788], [1.953149, 5.502172, 15.461359], [3.916714, 7.183376, 16.703704], [1.962075, 8.899997, 17.261512], [1.962546, 6.243634, 18.301627], [3.88111, 8.027088, 19.217065], [0.02842, 5.413128, 20.072976], [3.888349, 6.05569, 1.063101], [5.745419, 7.807165, 1.89423], [5.757506, 5.216867, 2.899667], [3.891325, 6.993673, 4.200536], [3.893583, 3.951183, 4.477367], [3.90545, 7.203302, 14.229019], [5.858107, 8.922623, 13.620137], [1.956482, 6.253713, 12.626969], [3.902418, 8.03869, 11.719022], [3.902757, 5.410652, 10.847073], [1.980137, 7.163268, 9.962281], [3.900512, 8.9198, 9.070679], [3.899928, 6.266284, 8.141129], [5.747766, 8.01709, 7.243383], [2.279114, 5.555273, 5.990564], [3.899826, 7.287252, 6.259226], [3.912368, 1.13475, 15.432453], [5.870447, 2.820191, 16.663994], [3.919698, 4.540719, 17.305093], [3.906844, 1.850542, 18.226306], [5.873384, 3.655761, 19.173669], [1.965223, 1.020705, 20.035339], [5.832188, 1.640146, 0.854218], [-0.01935, 3.526879, 1.801218], [-0.018568, 0.781894, 2.59016], [5.902154, 2.490516, 3.341615], [6.063441, 8.720219, 4.547268], [5.86236, 2.849068, 14.189274], [-0.003608, 4.56298, 13.592186], [3.905457, 1.894121, 12.626454], [5.854972, 3.68274, 11.67284], [5.848447, 1.036425, 10.894592], [3.902081, 2.791333, 9.96332], [5.836324, 4.554423, 9.003644], [5.858308, 1.864817, 8.27345], [-0.00892, 3.8114, 7.315036], [3.897775, 0.854009, 6.023349], [5.91341, 2.743298, 5.8233], [5.868887, 5.497471, 15.462321], [0.010035, 7.184537, 16.694171], [5.871213, 8.896041, 17.283048], [5.873884, 6.246052, 18.302645], [0.048923, 8.026502, 19.214307], [3.903513, 5.41273, 20.071325], [-0.020192, 6.070003, 0.917182], [2.032343, 7.807525, 1.892893], [2.024905, 5.217746, 2.901032], [-0.017489, 6.894408, 3.367836], [-0.013476, 4.366275, 4.579673], [-0.004424, 7.20326, 14.213189], [1.952528, 8.922356, 13.621544], [5.851018, 6.254055, 12.6264], [-0.005162, 8.028741, 11.70243], [-0.006724, 5.412165, 10.85622], [5.82266, 7.163513, 9.961636], [-0.00674, 8.885415, 9.099921], [-0.0071, 6.300321, 8.305177], [2.050712, 8.01662, 7.241836], [5.511507, 5.560073, 5.983505], [-0.01013, 6.964298, 5.853744]]}}, {"cell": "clean Σ9(221) tilt boundary", "k_mesh": [4, 4, 2], "energy_eV": -670623.1949823946, "stress_GPa": [[1.4037, -0.0, 0.0], [-0.0, 0.1951, 0.0384], [0.0, 0.0384, -0.5038]], "total_site_moment_bohr_magnetons": 0.0, "start_made_by": "relaxation in the learned potential PET-OMat", "start_angstrom": {"symbols": ["Pd", "Pd", "Pd", "Pd", "Pd", "Pd", "Pd", "Pd", "Pd", "Pd", "Pd", "Pd", "Pd", "Pd", "Pd", "Pd", "Pd", "Pd", "Pd", "Pd", "Pd", "Pd", "Pd", "Pd", "Pd", "Pd", "Pd", "Pd", "Pd", "Pd", "Pd", "Pd", "Pd", "Pd", "Pd", "Pd", "Pd", "Pd", "Pd", "Pd", "Pd", "Pd", "Pd", "Pd", "Pd", "Pd", "Pd", "Pd", "Pd", "Pd", "Pd", "Pd", "Pd", "Pd", "Pd", "Pd", "Pd", "Pd", "Pd", "Pd", "Pd", "Pd", "Pd", "Pd", "Pd", "Pd", "Pd", "Pd", "Pd", "Pd", "Pd", "Pd", "Pd", "Pd", "Pd", "Pd", "Pd", "Pd", "Pd", "Pd", "Pd", "Pd", "Pd", "Pd", "Pd", "Pd", "Pd", "Pd", "Pd", "Pd", "Pd", "Pd", "Pd", "Pd", "Pd", "Pd"], "cell": [[8.290332, -0.0, -0.0], [0.0, 8.290332, -0.0], [-0.0, -0.829033, 21.45435]], "positions": [[0.69527, 4.89909, 16.166344], [2.076992, 0.810396, 17.327598], [0.69527, 3.049759, 17.936848], [2.076992, 5.432188, 18.452861], [0.69527, -0.615009, 19.150473], [2.076992, 1.679706, 19.903802], [0.69527, 4.024888, 20.475578], [2.076992, 6.334565, 21.094363], [0.69527, 1.134048, 0.386601], [2.076992, 3.443725, 1.005386], [0.69527, 5.788907, 1.577162], [2.076992, 8.083622, 2.330491], [0.69527, 2.036425, 3.028103], [2.076992, 4.418855, 3.544117], [0.69527, 6.658217, 4.153366], [2.076992, 2.569524, 5.31462], [2.076992, 7.167087, 15.620691], [0.69527, 1.235042, 15.027738], [2.076992, 3.478372, 14.340976], [0.69527, 5.801239, 13.632337], [2.076992, -0.168265, 13.031997], [0.69527, 2.124905, 12.386437], [2.076992, 4.421318, 11.703993], [0.69527, 6.730437, 11.05559], [2.076992, 0.738176, 10.425375], [0.69527, 3.047296, 9.776971], [2.076992, 5.343708, 9.094527], [0.69527, 7.636878, 8.448967], [2.076992, 1.667375, 7.848627], [0.69527, 3.990242, 7.139988], [2.076992, 6.233572, 6.453226], [0.69527, 0.301526, 5.860273], [3.458714, 4.89909, 16.166344], [4.840436, 0.810396, 17.327598], [3.458714, 3.049759, 17.936848], [4.840436, 5.432188, 18.452861], [3.458714, -0.615009, 19.150473], [4.840436, 1.679706, 19.903802], [3.458714, 4.024888, 20.475578], [4.840436, 6.334565, 21.094363], [3.458714, 1.134048, 0.386601], [4.840436, 3.443725, 1.005386], [3.458714, 5.788907, 1.577162], [4.840436, 8.083622, 2.330491], [3.458714, 2.036425, 3.028103], [4.840436, 4.418855, 3.544117], [3.458714, 6.658217, 4.153366], [4.840436, 2.569524, 5.31462], [4.840436, 7.167087, 15.620691], [3.458714, 1.235042, 15.027738], [4.840436, 3.478372, 14.340976], [3.458714, 5.801239, 13.632337], [4.840436, -0.168265, 13.031997], [3.458714, 2.124905, 12.386437], [4.840436, 4.421318, 11.703993], [3.458714, 6.730437, 11.05559], [4.840436, 0.738176, 10.425375], [3.458714, 3.047296, 9.776971], [4.840436, 5.343708, 9.094527], [3.458714, 7.636878, 8.448967], [4.840436, 1.667375, 7.848627], [3.458714, 3.990242, 7.139988], [4.840436, 6.233572, 6.453226], [3.458714, 0.301526, 5.860273], [6.222158, 4.89909, 16.166344], [7.60388, 0.810396, 17.327598], [6.222158, 3.049759, 17.936848], [7.60388, 5.432188, 18.452861], [6.222158, -0.615009, 19.150473], [7.60388, 1.679706, 19.903802], [6.222158, 4.024888, 20.475578], [7.60388, 6.334565, 21.094363], [6.222158, 1.134048, 0.386601], [7.60388, 3.443725, 1.005386], [6.222158, 5.788907, 1.577162], [7.60388, 8.083622, 2.330491], [6.222158, 2.036425, 3.028103], [7.60388, 4.418855, 3.544117], [6.222158, 6.658217, 4.153366], [7.60388, 2.569524, 5.31462], [7.60388, 7.167087, 15.620691], [6.222158, 1.235042, 15.027738], [7.60388, 3.478372, 14.340976], [6.222158, 5.801239, 13.632337], [7.60388, -0.168265, 13.031997], [6.222158, 2.124905, 12.386437], [7.60388, 4.421318, 11.703993], [6.222158, 6.730437, 11.05559], [7.60388, 0.738176, 10.425375], [6.222158, 3.047296, 9.776971], [7.60388, 5.343708, 9.094527], [6.222158, 7.636878, 8.448967], [7.60388, 1.667375, 7.848627], [6.222158, 3.990242, 7.139988], [7.60388, 6.233572, 6.453226], [6.222158, 0.301526, 5.860273]]}, "relaxed_by_dft_angstrom": {"symbols": ["Pd", "Pd", "Pd", "Pd", "Pd", "Pd", "Pd", "Pd", "Pd", "Pd", "Pd", "Pd", "Pd", "Pd", "Pd", "Pd", "Pd", "Pd", "Pd", "Pd", "Pd", "Pd", "Pd", "Pd", "Pd", "Pd", "Pd", "Pd", "Pd", "Pd", "Pd", "Pd", "Pd", "Pd", "Pd", "Pd", "Pd", "Pd", "Pd", "Pd", "Pd", "Pd", "Pd", "Pd", "Pd", "Pd", "Pd", "Pd", "Pd", "Pd", "Pd", "Pd", "Pd", "Pd", "Pd", "Pd", "Pd", "Pd", "Pd", "Pd", "Pd", "Pd", "Pd", "Pd", "Pd", "Pd", "Pd", "Pd", "Pd", "Pd", "Pd", "Pd", "Pd", "Pd", "Pd", "Pd", "Pd", "Pd", "Pd", "Pd", "Pd", "Pd", "Pd", "Pd", "Pd", "Pd", "Pd", "Pd", "Pd", "Pd", "Pd", "Pd", "Pd", "Pd", "Pd", "Pd"], "cell": [[8.290332, 0.0, 0.0], [0.0, 8.290332, 0.0], [0.0, -0.829033, 21.45435]], "positions": [[0.69527, 4.89909, 16.166344], [2.076992, 0.810396, 17.327598], [0.69527, 3.049759, 17.936848], [2.076992, 5.432188, 18.452861], [0.69527, -0.615009, 19.150473], [2.076992, 1.679706, 19.903802], [0.69527, 4.024888, 20.475578], [2.076992, 6.334565, 21.094363], [0.69527, 1.134048, 0.386601], [2.076992, 3.443725, 1.005386], [0.69527, 5.788907, 1.577162], [2.076992, 8.083622, 2.330491], [0.69527, 2.036425, 3.028103], [2.076992, 4.418855, 3.544117], [0.69527, 6.658217, 4.153366], [2.076992, 2.569524, 5.31462], [2.076992, 7.167087, 15.620691], [0.69527, 1.235042, 15.027738], [2.076992, 3.478372, 14.340976], [0.69527, 5.801239, 13.632337], [2.076992, -0.168265, 13.031997], [0.69527, 2.124905, 12.386437], [2.076992, 4.421318, 11.703993], [0.69527, 6.730437, 11.05559], [2.076992, 0.738176, 10.425375], [0.69527, 3.047296, 9.776971], [2.076992, 5.343708, 9.094527], [0.69527, 7.636878, 8.448967], [2.076992, 1.667375, 7.848627], [0.69527, 3.990242, 7.139988], [2.076992, 6.233572, 6.453226], [0.69527, 0.301526, 5.860273], [3.458714, 4.89909, 16.166344], [4.840436, 0.810396, 17.327598], [3.458714, 3.049759, 17.936848], [4.840436, 5.432188, 18.452861], [3.458714, -0.615009, 19.150473], [4.840436, 1.679706, 19.903802], [3.458714, 4.024888, 20.475578], [4.840436, 6.334565, 21.094363], [3.458714, 1.134048, 0.386601], [4.840436, 3.443725, 1.005386], [3.458714, 5.788907, 1.577162], [4.840436, 8.083622, 2.330491], [3.458714, 2.036425, 3.028103], [4.840436, 4.418855, 3.544117], [3.458714, 6.658217, 4.153366], [4.840436, 2.569524, 5.31462], [4.840436, 7.167087, 15.620691], [3.458714, 1.235042, 15.027738], [4.840436, 3.478372, 14.340976], [3.458714, 5.801239, 13.632337], [4.840436, -0.168265, 13.031997], [3.458714, 2.124905, 12.386437], [4.840436, 4.421318, 11.703993], [3.458714, 6.730437, 11.05559], [4.840436, 0.738176, 10.425375], [3.458714, 3.047296, 9.776971], [4.840436, 5.343708, 9.094527], [3.458714, 7.636878, 8.448967], [4.840436, 1.667375, 7.848627], [3.458714, 3.990242, 7.139988], [4.840436, 6.233572, 6.453226], [3.458714, 0.301526, 5.860273], [6.222158, 4.89909, 16.166344], [7.60388, 0.810396, 17.327598], [6.222158, 3.049759, 17.936848], [7.60388, 5.432188, 18.452861], [6.222158, -0.615009, 19.150473], [7.60388, 1.679706, 19.903802], [6.222158, 4.024888, 20.475578], [7.60388, 6.334565, 21.094363], [6.222158, 1.134048, 0.386601], [7.60388, 3.443725, 1.005386], [6.222158, 5.788907, 1.577162], [7.60388, 8.083622, 2.330491], [6.222158, 2.036425, 3.028103], [7.60388, 4.418855, 3.544117], [6.222158, 6.658217, 4.153366], [7.60388, 2.569524, 5.31462], [7.60388, 7.167087, 15.620691], [6.222158, 1.235042, 15.027738], [7.60388, 3.478372, 14.340976], [6.222158, 5.801239, 13.632337], [7.60388, -0.168265, 13.031997], [6.222158, 2.124905, 12.386437], [7.60388, 4.421318, 11.703993], [6.222158, 6.730437, 11.05559], [7.60388, 0.738176, 10.425375], [6.222158, 3.047296, 9.776971], [7.60388, 5.343708, 9.094527], [6.222158, 7.636878, 8.448967], [7.60388, 1.667375, 7.848627], [6.222158, 3.990242, 7.139988], [7.60388, 6.233572, 6.453226], [6.222158, 0.301526, 5.860273]]}}, {"cell": "Σ9(221) tilt boundary with one B", "site": "interstitial, with like sites only 2.75 Å apart, 6 neighbours at 2.12–2.22 Å and the next at 2.90", "energy_from_the_grain_eV": -0.266, "k_mesh": [4, 4, 2], "energy_eV": -670781.2553584825, "stress_GPa": [[0.7838, -0.0, -0.0], [-0.0, -0.2897, -0.2207], [-0.0, -0.2207, -1.0393]], "total_site_moment_bohr_magnetons": 0.0, "start_made_by": "relaxation in the learned potential PET-OMat", "start_angstrom": {"symbols": ["Pd", "Pd", "Pd", "Pd", "Pd", "Pd", "Pd", "Pd", "Pd", "Pd", "Pd", "Pd", "Pd", "Pd", "Pd", "Pd", "Pd", "Pd", "Pd", "Pd", "Pd", "Pd", "Pd", "Pd", "Pd", "Pd", "Pd", "Pd", "Pd", "Pd", "Pd", "Pd", "Pd", "Pd", "Pd", "Pd", "Pd", "Pd", "Pd", "Pd", "Pd", "Pd", "Pd", "Pd", "Pd", "Pd", "Pd", "Pd", "Pd", "Pd", "Pd", "Pd", "Pd", "Pd", "Pd", "Pd", "Pd", "Pd", "Pd", "Pd", "Pd", "Pd", "Pd", "Pd", "Pd", "Pd", "Pd", "Pd", "Pd", "Pd", "Pd", "Pd", "Pd", "Pd", "Pd", "Pd", "Pd", "Pd", "Pd", "Pd", "Pd", "Pd", "Pd", "Pd", "Pd", "Pd", "Pd", "Pd", "Pd", "Pd", "Pd", "Pd", "Pd", "Pd", "Pd", "Pd", "B"], "cell": [[8.290332, 0.0, 0.0], [0.0, 8.290332, 0.0], [0.0, -0.829033, 21.45435]], "positions": [[0.695744, 4.892895, 16.167389], [2.078538, 0.793991, 17.339541], [0.695744, 3.031391, 17.928509], [2.078353, 5.41446, 18.44552], [0.695744, -0.641112, 19.151206], [2.076375, 1.646455, 19.907005], [0.695744, 3.998012, 20.453173], [2.076297, 6.303026, 21.086635], [0.695744, 1.084506, 0.401528], [2.074848, 3.381849, 0.992544], [0.695744, 5.741234, 1.550246], [2.067801, 8.0111, 2.337316], [0.695744, 1.965129, 3.076764], [2.069342, 4.374699, 3.481], [0.695744, 6.596784, 4.179617], [2.055681, 2.674133, 5.366796], [2.07785, 7.166357, 15.631207], [0.695744, 1.24891, 15.045621], [2.077437, 3.488172, 14.339977], [0.695744, 5.820349, 13.645038], [2.07793, -0.141674, 13.050701], [0.695744, 2.144483, 12.391363], [2.078073, 4.451216, 11.718792], [0.695744, 6.775779, 11.083347], [2.079308, 0.771674, 10.426701], [0.695744, 3.082096, 9.795288], [2.076989, 5.408284, 9.138338], [0.695744, 7.693657, 8.454775], [2.080722, 1.698396, 7.839069], [0.695744, 4.052882, 7.208677], [2.071836, 6.297325, 6.494042], [0.695744, 0.346767, 5.805372], [3.45947, 4.89094, 16.165771], [4.84091, 0.794974, 17.339197], [3.458824, 3.03178, 17.932845], [4.84091, 5.409425, 18.444038], [3.460615, -0.643058, 19.152408], [4.84091, 1.643298, 19.910421], [3.458822, 3.993329, 20.461697], [4.84091, 6.305651, 21.095839], [3.460464, 1.081773, 0.403759], [4.84091, 3.386801, 0.990554], [3.454645, 5.752049, 1.54599], [4.84091, 8.016848, 2.404506], [3.439118, 1.974664, 3.077942], [4.84091, 4.398639, 3.452235], [3.441155, 6.545633, 4.181932], [4.84091, 2.717048, 5.359112], [4.84091, 7.166546, 15.63052], [3.459316, 1.249092, 15.043994], [4.84091, 3.488274, 14.337043], [3.459501, 5.82035, 13.643881], [4.84091, -0.141328, 13.048662], [3.459321, 2.145535, 12.388491], [4.84091, 4.451507, 11.713564], [3.460277, 6.773528, 11.079859], [4.84091, 0.771227, 10.423948], [3.457857, 3.083363, 9.786859], [4.84091, 5.405151, 9.126259], [3.461804, 7.696065, 8.435719], [4.84091, 1.708392, 7.842995], [3.449487, 4.058316, 7.194894], [4.84091, 6.290475, 6.484092], [3.460388, 0.353104, 5.741125], [6.22235, 4.89094, 16.165771], [7.603282, 0.793991, 17.339541], [6.222996, 3.03178, 17.932845], [7.603467, 5.41446, 18.44552], [6.221205, -0.643058, 19.152408], [7.605445, 1.646455, 19.907005], [6.222998, 3.993329, 20.461697], [7.605522, 6.303026, 21.086635], [6.221356, 1.081773, 0.403759], [7.606972, 3.381849, 0.992544], [6.227175, 5.752049, 1.54599], [7.614019, 8.0111, 2.337316], [6.242702, 1.974664, 3.077942], [7.612478, 4.374699, 3.481], [6.240665, 6.545633, 4.181932], [7.626139, 2.674133, 5.366796], [7.60397, 7.166357, 15.631207], [6.222504, 1.249092, 15.043994], [7.604383, 3.488172, 14.339977], [6.222319, 5.82035, 13.643881], [7.60389, -0.141674, 13.050701], [6.222499, 2.145535, 12.388491], [7.603746, 4.451216, 11.718792], [6.221543, 6.773528, 11.079859], [7.602512, 0.771674, 10.426701], [6.223963, 3.083363, 9.786859], [7.604831, 5.408284, 9.138338], [6.220015, 7.696065, 8.435719], [7.601098, 1.698396, 7.839069], [6.232333, 4.058316, 7.194894], [7.609984, 6.297325, 6.494042], [6.221432, 0.353104, 5.741125], [4.84091, 0.830372, 4.214127]]}, "relaxed_by_dft_angstrom": {"symbols": ["Pd", "Pd", "Pd", "Pd", "Pd", "Pd", "Pd", "Pd", "Pd", "Pd", "Pd", "Pd", "Pd", "Pd", "Pd", "Pd", "Pd", "Pd", "Pd", "Pd", "Pd", "Pd", "Pd", "Pd", "Pd", "Pd", "Pd", "Pd", "Pd", "Pd", "Pd", "Pd", "Pd", "Pd", "Pd", "Pd", "Pd", "Pd", "Pd", "Pd", "Pd", "Pd", "Pd", "Pd", "Pd", "Pd", "Pd", "Pd", "Pd", "Pd", "Pd", "Pd", "Pd", "Pd", "Pd", "Pd", "Pd", "Pd", "Pd", "Pd", "Pd", "Pd", "Pd", "Pd", "Pd", "Pd", "Pd", "Pd", "Pd", "Pd", "Pd", "Pd", "Pd", "Pd", "Pd", "Pd", "Pd", "Pd", "Pd", "Pd", "Pd", "Pd", "Pd", "Pd", "Pd", "Pd", "Pd", "Pd", "Pd", "Pd", "Pd", "Pd", "Pd", "Pd", "Pd", "Pd", "B"], "cell": [[8.290332, 0.0, 0.0], [0.0, 8.290332, 0.0], [0.0, -0.829033, 21.45435]], "positions": [[0.695744, 4.899631, 16.167557], [2.078794, 0.773185, 17.344561], [0.695744, 3.018309, 17.914506], [2.078432, 5.39711, 18.445626], [0.695744, -0.653934, 19.151579], [2.076025, 1.645219, 19.90442], [0.695744, 3.989557, 20.449001], [2.075087, 6.29853, 21.087245], [0.695744, 1.091882, 0.389764], [2.075933, 3.387861, 0.995135], [0.695744, 5.742413, 1.55031], [2.063018, 8.02567, 2.324242], [0.695744, 1.984584, 3.074111], [2.070601, 4.387356, 3.489135], [0.695744, 6.626021, 4.171843], [2.054274, 2.674162, 5.368995], [2.078357, 7.165535, 15.617705], [0.695744, 1.248161, 15.054018], [2.077344, 3.489334, 14.345099], [0.695744, 5.82209, 13.640409], [2.07794, -0.139586, 13.045486], [0.695744, 2.147959, 12.400345], [2.078671, 4.450907, 11.724626], [0.695744, 6.769704, 11.074548], [2.079509, 0.774015, 10.436228], [0.695744, 3.080326, 9.799222], [2.076731, 5.401181, 9.133426], [0.695744, 7.687875, 8.461371], [2.080015, 1.697999, 7.84934], [0.695744, 4.050812, 7.212313], [2.07295, 6.293306, 6.484597], [0.695744, 0.346826, 5.830529], [3.459255, 4.89551, 16.165349], [4.84091, 0.774972, 17.345279], [3.459463, 3.019359, 17.922532], [4.84091, 5.393446, 18.444775], [3.460506, -0.654221, 19.155913], [4.84091, 1.642355, 19.910997], [3.459149, 3.989236, 20.458414], [4.84091, 6.305534, 21.096907], [3.459067, 1.088945, 0.395447], [4.84091, 3.39488, 0.993749], [3.454903, 5.755933, 1.542673], [4.84091, 8.029996, 2.388168], [3.440106, 1.982847, 3.082121], [4.84091, 4.407176, 3.460939], [3.437445, 6.571422, 4.167413], [4.84091, 2.721243, 5.362169], [4.84091, 7.165247, 15.619106], [3.459867, 1.248649, 15.052293], [4.84091, 3.489816, 14.34069], [3.45976, 5.822777, 13.638471], [4.84091, -0.13923, 13.043591], [3.459786, 2.14903, 12.395681], [4.84091, 4.452464, 11.717745], [3.459761, 6.769292, 11.069301], [4.84091, 0.772682, 10.432591], [3.45804, 3.082978, 9.788358], [4.84091, 5.399414, 9.1217], [3.461861, 7.690902, 8.440506], [4.84091, 1.709068, 7.852784], [3.448631, 4.058136, 7.196235], [4.84091, 6.287007, 6.474103], [3.460889, 0.356397, 5.760593], [6.222565, 4.89551, 16.165349], [7.603025, 0.773185, 17.344561], [6.222357, 3.019359, 17.922532], [7.603388, 5.39711, 18.445626], [6.221314, -0.654221, 19.155913], [7.605795, 1.645219, 19.90442], [6.222671, 3.989236, 20.458414], [7.606733, 6.29853, 21.087245], [6.222753, 1.088945, 0.395447], [7.605887, 3.387861, 0.995135], [6.226917, 5.755933, 1.542673], [7.618802, 8.02567, 2.324242], [6.241714, 1.982847, 3.082121], [7.611219, 4.387356, 3.489135], [6.244375, 6.571422, 4.167413], [7.627545, 2.674162, 5.368995], [7.603463, 7.165535, 15.617705], [6.221953, 1.248649, 15.052293], [7.604476, 3.489334, 14.345099], [6.22206, 5.822777, 13.638471], [7.603879, -0.139586, 13.045486], [6.222034, 2.14903, 12.395681], [7.603149, 4.450907, 11.724626], [6.222059, 6.769292, 11.069301], [7.602311, 0.774015, 10.436228], [6.22378, 3.082978, 9.788358], [7.605089, 5.401181, 9.133426], [6.219959, 7.690902, 8.440506], [7.601805, 1.697999, 7.84934], [6.233189, 4.058136, 7.196235], [7.60887, 6.293306, 6.484597], [6.220931, 0.356397, 5.760593], [4.84091, 0.812674, 4.218665]]}}, {"cell": "Σ9(221) tilt boundary with one B", "site": "interstitial, with like sites only 2.75 Å apart, 6 neighbours at 2.12–2.21 Å and the next at 2.88", "energy_from_the_grain_eV": -0.233, "k_mesh": [4, 4, 2], "energy_eV": -670781.2227051602, "stress_GPa": [[0.8025, -0.0, -0.0], [-0.0, -0.3765, 0.4838], [-0.0, 0.4838, -1.0344]], "total_site_moment_bohr_magnetons": 0.0, "start_made_by": "relaxation in the learned potential PET-OMat", "start_angstrom": {"symbols": ["Pd", "Pd", "Pd", "Pd", "Pd", "Pd", "Pd", "Pd", "Pd", "Pd", "Pd", "Pd", "Pd", "Pd", "Pd", "Pd", "Pd", "Pd", "Pd", "Pd", "Pd", "Pd", "Pd", "Pd", "Pd", "Pd", "Pd", "Pd", "Pd", "Pd", "Pd", "Pd", "Pd", "Pd", "Pd", "Pd", "Pd", "Pd", "Pd", "Pd", "Pd", "Pd", "Pd", "Pd", "Pd", "Pd", "Pd", "Pd", "Pd", "Pd", "Pd", "Pd", "Pd", "Pd", "Pd", "Pd", "Pd", "Pd", "Pd", "Pd", "Pd", "Pd", "Pd", "Pd", "Pd", "Pd", "Pd", "Pd", "Pd", "Pd", "Pd", "Pd", "Pd", "Pd", "Pd", "Pd", "Pd", "Pd", "Pd", "Pd", "Pd", "Pd", "Pd", "Pd", "Pd", "Pd", "Pd", "Pd", "Pd", "Pd", "Pd", "Pd", "Pd", "Pd", "Pd", "Pd", "B"], "cell": [[8.290332, 0.0, 0.0], [0.0, 8.290332, 0.0], [0.0, -0.829033, 21.45435]], "positions": [[0.695744, 4.995674, 16.197882], [2.053616, 0.686285, 17.393057], [0.695744, 3.000107, 17.864518], [2.072619, 5.352557, 18.507063], [0.695744, -0.691582, 19.231381], [2.081267, 1.643444, 19.889859], [0.695744, 3.953723, 20.479739], [2.076746, 6.258605, 21.145422], [0.695744, 1.08989, 0.40867], [2.079623, 3.397478, 1.004351], [0.695744, 5.734934, 1.601928], [2.078027, 8.0418, 2.352234], [0.695744, 2.000321, 3.041848], [2.078299, 4.389411, 3.54462], [0.695744, 6.624626, 4.176107], [2.07816, 2.57104, 5.32377], [2.070284, 7.236555, 15.533026], [0.695744, 1.339498, 15.086784], [2.066298, 3.583196, 14.351882], [0.695744, 5.872659, 13.59769], [2.076315, -0.074068, 13.020134], [0.695744, 2.203408, 12.406372], [2.075864, 4.474499, 11.691528], [0.695744, 6.782691, 11.035044], [2.077064, 0.798308, 10.434329], [0.695744, 3.090978, 9.773415], [2.078384, 5.379519, 9.087305], [0.695744, 7.678558, 8.452827], [2.077955, 1.696374, 7.851281], [0.695744, 4.0143, 7.133237], [2.07798, 6.260525, 6.472133], [0.695744, 0.308667, 5.853024], [3.440108, 5.049335, 16.199264], [4.84091, 0.631821, 17.387533], [3.464148, 2.987325, 17.788285], [4.84091, 5.361982, 18.495948], [3.44802, -0.696502, 19.219228], [4.84091, 1.632937, 19.892372], [3.462303, 3.949814, 20.455934], [4.84091, 6.260601, 21.132652], [3.458327, 1.087916, 0.400322], [4.84091, 3.398437, 1.000685], [3.460038, 5.736842, 1.597001], [4.84091, 8.040994, 2.346885], [3.459674, 2.000055, 3.038809], [4.84091, 4.38941, 3.541807], [3.459683, 6.626164, 4.174441], [4.84091, 2.571445, 5.322987], [4.84091, 7.211806, 15.500639], [3.442584, 1.341589, 15.102451], [4.84091, 3.582491, 14.421177], [3.454485, 5.861744, 13.590368], [4.84091, -0.077109, 13.019761], [3.46051, 2.207273, 12.413665], [4.84091, 4.470396, 11.701986], [3.459375, 6.786093, 11.042177], [4.84091, 0.800882, 10.438952], [3.460413, 3.092688, 9.776042], [4.84091, 5.382416, 9.084729], [3.459352, 7.679606, 8.456393], [4.84091, 1.696668, 7.852107], [3.45937, 4.01438, 7.133791], [4.84091, 6.260661, 6.47067], [3.459364, 0.30816, 5.854079], [6.241712, 5.049335, 16.199264], [7.628204, 0.686285, 17.393057], [6.217672, 2.987325, 17.788285], [7.609201, 5.352557, 18.507063], [6.2338, -0.696502, 19.219228], [7.600553, 1.643444, 19.889859], [6.219517, 3.949814, 20.455934], [7.605073, 6.258605, 21.145422], [6.223493, 1.087916, 0.400322], [7.602196, 3.397478, 1.004351], [6.221781, 5.736842, 1.597001], [7.603793, 8.0418, 2.352234], [6.222146, 2.000055, 3.038809], [7.603521, 4.389411, 3.54462], [6.222137, 6.626164, 4.174441], [7.60366, 2.57104, 5.32377], [7.611536, 7.236555, 15.533026], [6.239236, 1.341589, 15.102451], [7.615522, 3.583196, 14.351882], [6.227335, 5.861744, 13.590368], [7.605505, -0.074068, 13.020134], [6.22131, 2.207273, 12.413665], [7.605956, 4.474499, 11.691528], [6.222445, 6.786093, 11.042177], [7.604756, 0.798308, 10.434329], [6.221407, 3.092688, 9.776042], [7.603436, 5.379519, 9.087305], [6.222468, 7.679606, 8.456393], [7.603865, 1.696374, 7.851281], [6.22245, 4.01438, 7.133791], [7.60384, 6.260525, 6.472133], [6.222456, 0.30816, 5.854079], [4.84091, 2.508838, 16.245887]]}, "relaxed_by_dft_angstrom": {"symbols": ["Pd", "Pd", "Pd", "Pd", "Pd", "Pd", "Pd", "Pd", "Pd", "Pd", "Pd", "Pd", "Pd", "Pd", "Pd", "Pd", "Pd", "Pd", "Pd", "Pd", "Pd", "Pd", "Pd", "Pd", "Pd", "Pd", "Pd", "Pd", "Pd", "Pd", "Pd", "Pd", "Pd", "Pd", "Pd", "Pd", "Pd", "Pd", "Pd", "Pd", "Pd", "Pd", "Pd", "Pd", "Pd", "Pd", "Pd", "Pd", "Pd", "Pd", "Pd", "Pd", "Pd", "Pd", "Pd", "Pd", "Pd", "Pd", "Pd", "Pd", "Pd", "Pd", "Pd", "Pd", "Pd", "Pd", "Pd", "Pd", "Pd", "Pd", "Pd", "Pd", "Pd", "Pd", "Pd", "Pd", "Pd", "Pd", "Pd", "Pd", "Pd", "Pd", "Pd", "Pd", "Pd", "Pd", "Pd", "Pd", "Pd", "Pd", "Pd", "Pd", "Pd", "Pd", "Pd", "Pd", "B"], "cell": [[8.290332, 0.0, 0.0], [0.0, 8.290332, 0.0], [0.0, -0.829033, 21.45435]], "positions": [[0.695744, 4.980529, 16.194519], [2.053242, 0.679952, 17.395866], [0.695744, 2.995788, 17.875956], [2.073006, 5.351052, 18.499553], [0.695744, -0.695806, 19.233354], [2.07995, 1.640248, 19.897299], [0.695744, 3.956451, 20.477731], [2.076758, 6.260106, 21.146747], [0.695744, 1.094678, 0.409167], [2.079446, 3.401967, 1.009602], [0.695744, 5.737941, 1.600408], [2.078619, 8.049763, 2.347428], [0.695744, 2.009715, 3.045515], [2.078378, 4.401169, 3.552231], [0.695744, 6.644579, 4.170813], [2.078656, 2.56846, 5.323141], [2.070617, 7.231083, 15.532896], [0.695744, 1.331036, 15.090005], [2.062735, 3.578078, 14.345896], [0.695744, 5.873972, 13.59571], [2.076211, -0.078023, 13.015], [0.695744, 2.202573, 12.408741], [2.075342, 4.475413, 11.692096], [0.695744, 6.77876, 11.024665], [2.076651, 0.801908, 10.441979], [0.695744, 3.092965, 9.770047], [2.078388, 5.375809, 9.078428], [0.695744, 7.677348, 8.456366], [2.077686, 1.696246, 7.858179], [0.695744, 4.012861, 7.128202], [2.078213, 6.259714, 6.462885], [0.695744, 0.311314, 5.866626], [3.436988, 5.036646, 16.189877], [4.84091, 0.624211, 17.38992], [3.463693, 2.982698, 17.799811], [4.84091, 5.35798, 18.488582], [3.447461, -0.702535, 19.219997], [4.84091, 1.628615, 19.899266], [3.462051, 3.952712, 20.455092], [4.84091, 6.261609, 21.134649], [3.458435, 1.091671, 0.398445], [4.84091, 3.403017, 1.006487], [3.460004, 5.737663, 1.594873], [4.84091, 8.049073, 2.340635], [3.45969, 2.011699, 3.04088], [4.84091, 4.401476, 3.552396], [3.459869, 6.646908, 4.167847], [4.84091, 2.56699, 5.322987], [4.84091, 7.209739, 15.501957], [3.44195, 1.33619, 15.104238], [4.84091, 3.57559, 14.410505], [3.454507, 5.862066, 13.586296], [4.84091, -0.084447, 13.01362], [3.459515, 2.206049, 12.415451], [4.84091, 4.468529, 11.702964], [3.459516, 6.779834, 11.031816], [4.84091, 0.804247, 10.448754], [3.460155, 3.093329, 9.774474], [4.84091, 5.376854, 9.077166], [3.45984, 7.67772, 8.460869], [4.84091, 1.69555, 7.860082], [3.459517, 4.011979, 7.131247], [4.84091, 6.259036, 6.460914], [3.458985, 0.309737, 5.868463], [6.244832, 5.036646, 16.189877], [7.628578, 0.679952, 17.395866], [6.218127, 2.982698, 17.799811], [7.608814, 5.351052, 18.499553], [6.234359, -0.702535, 19.219997], [7.60187, 1.640248, 19.897299], [6.219769, 3.952712, 20.455092], [7.605062, 6.260106, 21.146747], [6.223385, 1.091671, 0.398445], [7.602374, 3.401967, 1.009602], [6.221816, 5.737663, 1.594873], [7.603201, 8.049763, 2.347428], [6.22213, 2.011699, 3.04088], [7.603442, 4.401169, 3.552231], [6.221951, 6.646908, 4.167847], [7.603164, 2.56846, 5.323141], [7.611203, 7.231083, 15.532896], [6.23987, 1.33619, 15.104238], [7.619085, 3.578078, 14.345896], [6.227313, 5.862066, 13.586296], [7.605609, -0.078023, 13.015], [6.222305, 2.206049, 12.415451], [7.606477, 4.475413, 11.692096], [6.222304, 6.779834, 11.031816], [7.605169, 0.801908, 10.441979], [6.221665, 3.093329, 9.774474], [7.603432, 5.375809, 9.078428], [6.22198, 7.67772, 8.460869], [7.604134, 1.696246, 7.858179], [6.222303, 4.011979, 7.131247], [7.603607, 6.259714, 6.462885], [6.222835, 0.309737, 5.868463], [4.84091, 2.521748, 16.249221]]}}, {"cell": "Σ9(221) tilt boundary with one B", "site": "interstitial, with like sites only 2.75 Å apart, 6 neighbours at 2.05–2.08 Å and the next at 3.34", "energy_from_the_grain_eV": -0.165, "k_mesh": [4, 4, 2], "energy_eV": -670781.1451524566, "stress_GPa": [[0.4482, -0.0, -0.0], [-0.0, -0.6836, -0.0604], [-0.0, -0.0604, -1.3617]], "total_site_moment_bohr_magnetons": 0.0, "start_made_by": "relaxation in the learned potential PET-OMat", "start_angstrom": {"symbols": ["Pd", "Pd", "Pd", "Pd", "Pd", "Pd", "Pd", "Pd", "Pd", "Pd", "Pd", "Pd", "Pd", "Pd", "Pd", "Pd", "Pd", "Pd", "Pd", "Pd", "Pd", "Pd", "Pd", "Pd", "Pd", "Pd", "Pd", "Pd", "Pd", "Pd", "Pd", "Pd", "Pd", "Pd", "Pd", "Pd", "Pd", "Pd", "Pd", "Pd", "Pd", "Pd", "Pd", "Pd", "Pd", "Pd", "Pd", "Pd", "Pd", "Pd", "Pd", "Pd", "Pd", "Pd", "Pd", "Pd", "Pd", "Pd", "Pd", "Pd", "Pd", "Pd", "Pd", "Pd", "Pd", "Pd", "Pd", "Pd", "Pd", "Pd", "Pd", "Pd", "Pd", "Pd", "Pd", "Pd", "Pd", "Pd", "Pd", "Pd", "Pd", "Pd", "Pd", "Pd", "Pd", "Pd", "Pd", "Pd", "Pd", "Pd", "Pd", "Pd", "Pd", "Pd", "Pd", "Pd", "B"], "cell": [[8.290332, 0.0, 0.0], [0.0, 8.290332, 0.0], [0.0, -0.829033, 21.45435]], "positions": [[0.709718, 4.796679, 16.133295], [2.077466, 0.836278, 17.340314], [0.708409, 3.081547, 18.00117], [2.077466, 5.475712, 18.417617], [0.695508, -0.592086, 19.159116], [2.077466, 1.693524, 19.932277], [0.696312, 4.064422, 20.490912], [2.077466, 6.359625, 21.094843], [0.696789, 1.147296, 0.403812], [2.077466, 3.464916, 1.014522], [0.69544, 5.812651, 1.580703], [2.077466, 8.099255, 2.342228], [0.696322, 2.050796, 3.032058], [2.077466, 4.431567, 3.545483], [0.696186, 6.66486, 4.152872], [2.077466, 2.576675, 5.309382], [2.077466, 7.133176, 15.659925], [0.706985, 1.214728, 15.042083], [2.077466, 3.442658, 14.280202], [0.704409, 5.79451, 13.642052], [2.077466, -0.180351, 13.045773], [0.700704, 2.111183, 12.349469], [2.077466, 4.424946, 11.67864], [0.697838, 6.724466, 11.048508], [2.077466, 0.724762, 10.408401], [0.698154, 3.038185, 9.752284], [2.077466, 5.340456, 9.077044], [0.695226, 7.635385, 8.437336], [2.077466, 1.66295, 7.832561], [0.695678, 3.99324, 7.127491], [2.077466, 6.237161, 6.446423], [0.695984, 0.307601, 5.848827], [3.445214, 4.796679, 16.133295], [4.827322, 0.90003, 17.380576], [3.446523, 3.081547, 18.00117], [4.840125, 5.46811, 18.418071], [3.459424, -0.592086, 19.159116], [4.839857, 1.702774, 19.95049], [3.45862, 4.064422, 20.490912], [4.841833, 6.362861, 21.092718], [3.458143, 1.147296, 0.403812], [4.84067, 3.46529, 1.02365], [3.459492, 5.812651, 1.580703], [4.840561, 8.100176, 2.342675], [3.458611, 2.050796, 3.032058], [4.840829, 4.432651, 3.549986], [3.458746, 6.66486, 4.152872], [4.840308, 2.576991, 5.310012], [4.800672, 7.103902, 15.838979], [3.447947, 1.214728, 15.042083], [4.81905, 3.450739, 14.278309], [3.450523, 5.79451, 13.642052], [4.805063, -0.165698, 13.039538], [3.454228, 2.111183, 12.349469], [4.833271, 4.420344, 11.674739], [3.457094, 6.724466, 11.048508], [4.844161, 0.729652, 10.403273], [3.456778, 3.038185, 9.752284], [4.839429, 5.343908, 9.080696], [3.459706, 7.635385, 8.437336], [4.841252, 1.667286, 7.829902], [3.459254, 3.99324, 7.127491], [4.840402, 6.237457, 6.445847], [3.458948, 0.307601, 5.848827], [6.222632, 4.773482, 16.140565], [7.617942, 0.90003, 17.380576], [6.222632, 3.085555, 18.0223], [7.605139, 5.46811, 18.418071], [6.222632, -0.585931, 19.147571], [7.605407, 1.702774, 19.95049], [6.222632, 4.068307, 20.502993], [7.603431, 6.362861, 21.092718], [6.222632, 1.146658, 0.404911], [7.604594, 3.46529, 1.02365], [6.222632, 5.815015, 1.58516], [7.604703, 8.100176, 2.342675], [6.222632, 2.049733, 3.035003], [7.604435, 4.432651, 3.549986], [6.222632, 6.665534, 4.153925], [7.604956, 2.576991, 5.310012], [7.644592, 7.103902, 15.838979], [6.222632, 1.311841, 15.110047], [7.626214, 3.450739, 14.278309], [6.222632, 5.746562, 13.630564], [7.640201, -0.165698, 13.039538], [6.222632, 2.119781, 12.350659], [7.611993, 4.420344, 11.674739], [6.222632, 6.725896, 11.038306], [7.601103, 0.729652, 10.403273], [6.222632, 3.044905, 9.7546], [7.605835, 5.343908, 9.080696], [6.222632, 7.636579, 8.432233], [7.604012, 1.667286, 7.829902], [6.222632, 3.995358, 7.128005], [7.604862, 6.237457, 6.445847], [6.222632, 0.309282, 5.846589], [6.222632, 7.650242, 14.46067]]}, "relaxed_by_dft_angstrom": {"symbols": ["Pd", "Pd", "Pd", "Pd", "Pd", "Pd", "Pd", "Pd", "Pd", "Pd", "Pd", "Pd", "Pd", "Pd", "Pd", "Pd", "Pd", "Pd", "Pd", "Pd", "Pd", "Pd", "Pd", "Pd", "Pd", "Pd", "Pd", "Pd", "Pd", "Pd", "Pd", "Pd", "Pd", "Pd", "Pd", "Pd", "Pd", "Pd", "Pd", "Pd", "Pd", "Pd", "Pd", "Pd", "Pd", "Pd", "Pd", "Pd", "Pd", "Pd", "Pd", "Pd", "Pd", "Pd", "Pd", "Pd", "Pd", "Pd", "Pd", "Pd", "Pd", "Pd", "Pd", "Pd", "Pd", "Pd", "Pd", "Pd", "Pd", "Pd", "Pd", "Pd", "Pd", "Pd", "Pd", "Pd", "Pd", "Pd", "Pd", "Pd", "Pd", "Pd", "Pd", "Pd", "Pd", "Pd", "Pd", "Pd", "Pd", "Pd", "Pd", "Pd", "Pd", "Pd", "Pd", "Pd", "B"], "cell": [[8.290332, 0.0, 0.0], [0.0, 8.290332, 0.0], [0.0, -0.829033, 21.45435]], "positions": [[0.712646, 4.794098, 16.135243], [2.077466, 0.810803, 17.345122], [0.708857, 3.067021, 17.994986], [2.077466, 5.460338, 18.418304], [0.695472, -0.605152, 19.16052], [2.077466, 1.689589, 19.932504], [0.696165, 4.060524, 20.486956], [2.077466, 6.355633, 21.099271], [0.697217, 1.149262, 0.400157], [2.077466, 3.467574, 1.017687], [0.695338, 5.814107, 1.579066], [2.077466, 8.110075, 2.336993], [0.696208, 2.062623, 3.036044], [2.077466, 4.442399, 3.551864], [0.696256, 6.68445, 4.145404], [2.077466, 2.577641, 5.311503], [2.077466, 7.131829, 15.636284], [0.706565, 1.219876, 15.049159], [2.077466, 3.444961, 14.27912], [0.705031, 5.793655, 13.633279], [2.077466, -0.175511, 13.037394], [0.700438, 2.115059, 12.353982], [2.077466, 4.427129, 11.676357], [0.69836, 6.723315, 11.037651], [2.077466, 0.729779, 10.417325], [0.698102, 3.038915, 9.749039], [2.077466, 5.33879, 9.069464], [0.695515, 7.633923, 8.439478], [2.077466, 1.661347, 7.837925], [0.695432, 3.992762, 7.127965], [2.077466, 6.236711, 6.435673], [0.695729, 0.311107, 5.858554], [3.442286, 4.794098, 16.135243], [4.826642, 0.883175, 17.386356], [3.446075, 3.067021, 17.994986], [4.841094, 5.455115, 18.416943], [3.45946, -0.605152, 19.16052], [4.839959, 1.699344, 19.954129], [3.458767, 4.060524, 20.486956], [4.841356, 6.360645, 21.096628], [3.457715, 1.149262, 0.400157], [4.840873, 3.468213, 1.028405], [3.459594, 5.814107, 1.579066], [4.840403, 8.110504, 2.338339], [3.458724, 2.062623, 3.036044], [4.840864, 4.443985, 3.556417], [3.458676, 6.68445, 4.145404], [4.840079, 2.57974, 5.313117], [4.794855, 7.099183, 15.829728], [3.448367, 1.219876, 15.049159], [4.819086, 3.456379, 14.278129], [3.449901, 5.793655, 13.633279], [4.806811, -0.167733, 13.035366], [3.454494, 2.115059, 12.353982], [4.833002, 4.41961, 11.675091], [3.456572, 6.723315, 11.037651], [4.843035, 0.734013, 10.411443], [3.45683, 3.038915, 9.749039], [4.840005, 5.3418, 9.076631], [3.459417, 7.633923, 8.439478], [4.841474, 1.665005, 7.83619], [3.4595, 3.992762, 7.127965], [4.840817, 6.237594, 6.437404], [3.459203, 0.311107, 5.858554], [6.222632, 4.766277, 16.143401], [7.618622, 0.883175, 17.386356], [6.222632, 3.075259, 18.023161], [7.60417, 5.455115, 18.416943], [6.222632, -0.597121, 19.151409], [7.605305, 1.699344, 19.954129], [6.222632, 4.064622, 20.503589], [7.603908, 6.360645, 21.096628], [6.222632, 1.149037, 0.403283], [7.604391, 3.468213, 1.028405], [6.222632, 5.817773, 1.584285], [7.604861, 8.110504, 2.338339], [6.222632, 2.060891, 3.040323], [7.6044, 4.443985, 3.556417], [6.222632, 6.68465, 4.147517], [7.605185, 2.57974, 5.313117], [7.650409, 7.099183, 15.829728], [6.222632, 1.316261, 15.115186], [7.626178, 3.456379, 14.278129], [6.222632, 5.74857, 13.628071], [7.638453, -0.167733, 13.035366], [6.222632, 2.121903, 12.358894], [7.612262, 4.41961, 11.675091], [6.222632, 6.725202, 11.03207], [7.602229, 0.734013, 10.411443], [6.222632, 3.04354, 9.754595], [7.605259, 5.3418, 9.076631], [6.222632, 7.635085, 8.436109], [7.60379, 1.665005, 7.83619], [6.222632, 3.994282, 7.131491], [7.604447, 6.237594, 6.437404], [6.222632, 0.313153, 5.856127], [6.222632, 7.653278, 14.464739]]}}, {"cell": "clean Σ5(100) twist boundary", "k_mesh": [4, 4, 2], "energy_eV": -698565.9906423743, "stress_GPa": [[2.1605, 0.0, -0.0], [0.0, 2.1605, -0.0], [-0.0, -0.0, -0.3227]], "total_site_moment_bohr_magnetons": 0.0, "start_made_by": "relaxation in the learned potential PET-OMat", "start_angstrom": {"symbols": ["Pd", "Pd", "Pd", "Pd", "Pd", "Pd", "Pd", "Pd", "Pd", "Pd", "Pd", "Pd", "Pd", "Pd", "Pd", "Pd", "Pd", "Pd", "Pd", "Pd", "Pd", "Pd", "Pd", "Pd", "Pd", "Pd", "Pd", "Pd", "Pd", "Pd", "Pd", "Pd", "Pd", "Pd", "Pd", "Pd", "Pd", "Pd", "Pd", "Pd", "Pd", "Pd", "Pd", "Pd", "Pd", "Pd", "Pd", "Pd", "Pd", "Pd", "Pd", "Pd", "Pd", "Pd", "Pd", "Pd", "Pd", "Pd", "Pd", "Pd", "Pd", "Pd", "Pd", "Pd", "Pd", "Pd", "Pd", "Pd", "Pd", "Pd", "Pd", "Pd", "Pd", "Pd", "Pd", "Pd", "Pd", "Pd", "Pd", "Pd", "Pd", "Pd", "Pd", "Pd", "Pd", "Pd", "Pd", "Pd", "Pd", "Pd", "Pd", "Pd", "Pd", "Pd", "Pd", "Pd", "Pd", "Pd", "Pd", "Pd"], "cell": [[8.290332, -2.763444, 0.0], [2.763444, 8.290332, 0.0], [0.0, 0.0, 20.149965]], "positions": [[8.56476, 2.975949, 16.29639], [3.108449, 2.921573, 16.29639], [2.983496, 5.668816, 16.29639], [0.290629, 0.087552, 16.29639], [8.57286, 0.150028, 16.052648], [9.954582, 4.295194, 18.255777], [4.441888, 4.322598, 18.193083], [7.218542, 1.517556, 18.193083], [1.636847, 1.545944, 18.193083], [1.650056, 4.267791, 18.193083], [0.291042, 0.158407, 0.010565], [8.57286, 0.150028, 0.010565], [8.564347, 2.905094, 0.010565], [3.037594, 2.921986, 0.010565], [3.054351, 5.668403, 0.010565], [1.636847, 1.545944, 1.978013], [1.650056, 4.267791, 1.978013], [9.954582, 4.295194, 1.915319], [4.441888, 4.322598, 1.978013], [7.218542, 1.517556, 1.978013], [3.108449, 2.921573, 3.874706], [2.983496, 5.668816, 3.874706], [5.817517, 2.850996, 3.874706], [8.57286, 0.150028, 4.118448], [8.56476, 2.975949, 3.874706], [8.25255, 2.039318, 13.949689], [2.171818, 3.233783, 13.949689], [9.954582, 4.295194, 14.193431], [6.683571, -0.170282, 13.949689], [0.602839, 1.024183, 13.949689], [1.945682, 5.154667, 12.052995], [4.146263, 3.435722, 12.052995], [6.331666, 1.813182, 12.052995], [8.57286, 0.150028, 11.990302], [8.050611, 4.013763, 12.052995], [6.626639, -0.1281, 10.085548], [0.560657, 0.967251, 10.085548], [8.294732, 2.09625, 10.085548], [2.22875, 3.191601, 10.085548], [9.954582, 4.295194, 10.085548], [8.57286, 0.150028, 8.180794], [2.523723, 1.250319, 8.118101], [1.945682, 5.154667, 8.118101], [4.146263, 3.435722, 8.118101], [6.331666, 1.813182, 8.118101], [2.171818, 3.233783, 6.221407], [9.954582, 4.295194, 5.977665], [6.683571, -0.170282, 6.221407], [0.602839, 1.024183, 6.221407], [8.25255, 2.039318, 6.221407], [3.037872, 0.212505, 16.29639], [8.635337, 5.685017, 16.29639], [5.74694, 0.141928, 16.29639], [5.817517, 2.850996, 16.29639], [5.809416, 5.676916, 16.052648], [4.427694, 1.53175, 18.255777], [7.205332, -1.20429, 18.193083], [4.455098, 7.044445, 18.193083], [7.163735, 4.309388, 18.193083], [4.4135, -1.259097, 18.193083], [5.81793, 2.921851, 0.010565], [5.809416, 5.676916, 0.010565], [3.037459, 0.14165, 0.010565], [8.564482, 5.68543, 0.010565], [5.817795, 0.141515, 0.010565], [7.163735, 4.309388, 1.978013], [4.4135, -1.259097, 1.978013], [4.427694, 1.53175, 1.915319], [7.205332, -1.20429, 1.978013], [4.455098, 7.044445, 1.978013], [8.635337, 5.685017, 3.874706], [5.74694, 0.141928, 3.874706], [0.290629, 0.087552, 3.874706], [5.809416, 5.676916, 4.118448], [3.037872, 0.212505, 3.874706], [2.725662, -0.724126, 13.949689], [7.698706, 5.997227, 13.949689], [4.427694, 1.53175, 14.193431], [3.920127, 5.356606, 13.949689], [6.129727, 3.787627, 13.949689], [4.709126, -0.372221, 12.052995], [6.909707, -2.091166, 12.052995], [3.568222, 7.34007, 12.052995], [5.809416, 5.676916, 11.990302], [2.523723, 1.250319, 12.052995], [3.863195, 5.398788, 10.085548], [6.087545, 3.730695, 10.085548], [2.767844, -0.667194, 10.085548], [7.755638, 5.955045, 10.085548], [4.427694, 1.53175, 10.085548], [5.809416, 5.676916, 8.180794], [8.050611, 4.013763, 8.118101], [4.709126, -0.372221, 8.118101], [6.909707, -2.091166, 8.118101], [3.568222, 7.34007, 8.118101], [7.698706, 5.997227, 6.221407], [4.427694, 1.53175, 5.977665], [3.920127, 5.356606, 6.221407], [6.129727, 3.787627, 6.221407], [2.725662, -0.724126, 6.221407]]}, "relaxed_by_dft_angstrom": {"symbols": ["Pd", "Pd", "Pd", "Pd", "Pd", "Pd", "Pd", "Pd", "Pd", "Pd", "Pd", "Pd", "Pd", "Pd", "Pd", "Pd", "Pd", "Pd", "Pd", "Pd", "Pd", "Pd", "Pd", "Pd", "Pd", "Pd", "Pd", "Pd", "Pd", "Pd", "Pd", "Pd", "Pd", "Pd", "Pd", "Pd", "Pd", "Pd", "Pd", "Pd", "Pd", "Pd", "Pd", "Pd", "Pd", "Pd", "Pd", "Pd", "Pd", "Pd", "Pd", "Pd", "Pd", "Pd", "Pd", "Pd", "Pd", "Pd", "Pd", "Pd", "Pd", "Pd", "Pd", "Pd", "Pd", "Pd", "Pd", "Pd", "Pd", "Pd", "Pd", "Pd", "Pd", "Pd", "Pd", "Pd", "Pd", "Pd", "Pd", "Pd", "Pd", "Pd", "Pd", "Pd", "Pd", "Pd", "Pd", "Pd", "Pd", "Pd", "Pd", "Pd", "Pd", "Pd", "Pd", "Pd", "Pd", "Pd", "Pd", "Pd"], "cell": [[8.290332, -2.763444, 0.0], [2.763444, 8.290332, 0.0], [0.0, 0.0, 20.149965]], "positions": [[8.561936, 2.984952, 16.293233], [3.117452, 2.924397, 16.293233], [2.974493, 5.665992, 16.293233], [0.293453, 0.078549, 16.293233], [8.57286, 0.150028, 16.050389], [9.954582, 4.295194, 18.257148], [4.439693, 4.324836, 18.194437], [7.22078, 1.519752, 18.194437], [1.634609, 1.543749, 18.194437], [1.652252, 4.265553, 18.194437], [0.287101, 0.160391, 0.010565], [8.57286, 0.150028, 0.010565], [8.568288, 2.90311, 0.010565], [3.03561, 2.918045, 0.010565], [3.056334, 5.672344, 0.010565], [1.634609, 1.543749, 1.976659], [1.652252, 4.265553, 1.976659], [9.954582, 4.295194, 1.913948], [4.439693, 4.324836, 1.976659], [7.22078, 1.519752, 1.976659], [3.117452, 2.924397, 3.877863], [2.974493, 5.665992, 3.877863], [5.820341, 2.841993, 3.877863], [8.57286, 0.150028, 4.120707], [8.561936, 2.984952, 3.877863], [8.244889, 2.03381, 13.952845], [2.16631, 3.241444, 13.952845], [9.954582, 4.295194, 14.19569], [6.689079, -0.177943, 13.952845], [0.6105, 1.029691, 13.952845], [1.948781, 5.15514, 12.051642], [4.143164, 3.435249, 12.051642], [6.331193, 1.816281, 12.051642], [8.57286, 0.150028, 11.988931], [8.051084, 4.010664, 12.051642], [6.627417, -0.123757, 10.085548], [0.556313, 0.968029, 10.085548], [8.299075, 2.095472, 10.085548], [2.227972, 3.187257, 10.085548], [9.954582, 4.295194, 10.085548], [8.57286, 0.150028, 8.182165], [2.524196, 1.24722, 8.119454], [1.948781, 5.15514, 8.119454], [4.143164, 3.435249, 8.119454], [6.331193, 1.816281, 8.119454], [2.16631, 3.241444, 6.21825], [9.954582, 4.295194, 5.975406], [6.689079, -0.177943, 6.21825], [0.6105, 1.029691, 6.21825], [8.244889, 2.03381, 6.21825], [3.035048, 0.221508, 16.293233], [8.64434, 5.687841, 16.293233], [5.737937, 0.139104, 16.293233], [5.820341, 2.841993, 16.293233], [5.809416, 5.676916, 16.050389], [4.427694, 1.53175, 18.257148], [7.203137, -1.202052, 18.194437], [4.457336, 7.04664, 18.194437], [7.161497, 4.307193, 18.194437], [4.415696, -1.261335, 18.194437], [5.813989, 2.923835, 0.010565], [5.809416, 5.676916, 0.010565], [3.0414, 0.139666, 0.010565], [8.562498, 5.681489, 0.010565], [5.819778, 0.145456, 0.010565], [7.161497, 4.307193, 1.976659], [4.415696, -1.261335, 1.976659], [4.427694, 1.53175, 1.913948], [7.203137, -1.202052, 1.976659], [4.457336, 7.04664, 1.976659], [8.64434, 5.687841, 3.877863], [5.737937, 0.139104, 3.877863], [0.293453, 0.078549, 3.877863], [5.809416, 5.676916, 4.120707], [3.035048, 0.221508, 3.877863], [2.718001, -0.729634, 13.952845], [7.693198, 6.004888, 13.952845], [4.427694, 1.53175, 14.19569], [3.925635, 5.348945, 13.952845], [6.137388, 3.793135, 13.952845], [4.712225, -0.371748, 12.051642], [6.906608, -2.091639, 12.051642], [3.567749, 7.343169, 12.051642], [5.809416, 5.676916, 11.988931], [2.524196, 1.24722, 12.051642], [3.863973, 5.403131, 10.085548], [6.083201, 3.731473, 10.085548], [2.772187, -0.667972, 10.085548], [7.75486, 5.950701, 10.085548], [4.427694, 1.53175, 10.085548], [5.809416, 5.676916, 8.182165], [8.051084, 4.010664, 8.119454], [4.712225, -0.371748, 8.119454], [6.906608, -2.091639, 8.119454], [3.567749, 7.343169, 8.119454], [7.693198, 6.004888, 6.21825], [4.427694, 1.53175, 5.975406], [3.925635, 5.348945, 6.21825], [6.137388, 3.793135, 6.21825], [2.718001, -0.729634, 6.21825]]}}, {"cell": "Σ5(100) twist boundary with one B", "site": "interstitial, with like sites only 2.76 Å apart, 6 neighbours at 2.07–2.27 Å and the next at 2.69", "energy_from_the_grain_eV": -0.371, "k_mesh": [4, 4, 2], "energy_eV": -698724.1497564361, "stress_GPa": [[1.5382, 0.0233, -0.0766], [0.0233, 1.6341, 0.151], [-0.0766, 0.151, -1.0323]], "total_site_moment_bohr_magnetons": 0.0, "start_made_by": "relaxation in the learned potential PET-OMat", "start_angstrom": {"symbols": ["Pd", "Pd", "Pd", "Pd", "Pd", "Pd", "Pd", "Pd", "Pd", "Pd", "Pd", "Pd", "Pd", "Pd", "Pd", "Pd", "Pd", "Pd", "Pd", "Pd", "Pd", "Pd", "Pd", "Pd", "Pd", "Pd", "Pd", "Pd", "Pd", "Pd", "Pd", "Pd", "Pd", "Pd", "Pd", "Pd", "Pd", "Pd", "Pd", "Pd", "Pd", "Pd", "Pd", "Pd", "Pd", "Pd", "Pd", "Pd", "Pd", "Pd", "Pd", "Pd", "Pd", "Pd", "Pd", "Pd", "Pd", "Pd", "Pd", "Pd", "Pd", "Pd", "Pd", "Pd", "Pd", "Pd", "Pd", "Pd", "Pd", "Pd", "Pd", "Pd", "Pd", "Pd", "Pd", "Pd", "Pd", "Pd", "Pd", "Pd", "Pd", "Pd", "Pd", "Pd", "Pd", "Pd", "Pd", "Pd", "Pd", "Pd", "Pd", "Pd", "Pd", "Pd", "Pd", "Pd", "Pd", "Pd", "Pd", "Pd", "B"], "cell": [[8.290332, -2.763444, 0.0], [2.763444, 8.290332, 0.0], [0.0, 0.0, 20.149965]], "positions": [[8.5609, 3.025506, 16.283723], [3.123803, 2.968613, 16.290556], [2.980064, 5.709838, 16.292281], [0.29148, 0.115515, 16.298935], [8.580607, 0.17676, 16.048656], [9.953874, 4.334397, 18.252954], [4.440765, 4.370923, 18.189118], [7.224726, 1.561437, 18.184113], [1.636683, 1.587816, 18.188184], [1.652363, 4.309099, 18.184175], [0.287907, 0.206118, 0.001019], [8.570991, 0.195655, -0.00491], [8.564439, 2.944202, -0.001838], [3.036985, 2.972544, -0.003546], [3.054825, 5.720223, 0.001554], [1.641807, 1.609417, 1.95396], [1.647556, 4.32216, 1.973843], [9.940358, 4.339568, 1.893351], [4.434023, 4.374944, 1.963478], [7.219924, 1.563692, 1.963379], [3.118111, 2.991616, 3.879192], [2.977182, 5.735736, 3.867536], [5.805308, 2.885942, 3.865454], [8.579314, 0.183151, 4.113051], [8.533835, 3.024142, 3.879711], [8.266394, 2.026659, 13.959221], [2.180902, 3.228071, 13.949599], [9.970328, 4.297559, 14.198142], [6.708427, -0.194547, 13.965734], [0.634118, 1.01899, 13.954438], [1.969939, 5.144571, 12.060368], [4.161718, 3.422373, 12.061864], [6.349354, 1.801491, 12.070423], [8.592944, 0.137466, 12.002596], [8.070235, 3.998272, 12.060568], [6.651412, -0.135188, 10.110639], [0.574779, 0.950707, 10.096822], [8.316067, 2.079632, 10.107333], [2.248528, 3.169755, 10.103115], [9.973276, 4.276355, 10.097727], [8.583954, 0.129239, 8.202162], [2.549947, 1.236161, 8.143209], [1.963323, 5.116322, 8.139513], [4.176202, 3.414131, 8.1378], [6.354651, 1.794237, 8.13096], [2.177215, 3.202994, 6.237984], [9.911966, 4.277045, 6.000675], [6.687325, -0.196439, 6.216443], [0.605533, 1.016877, 6.243516], [8.270032, 1.993587, 6.220073], [3.031187, 0.261648, 16.284136], [8.651139, 5.729996, 16.291392], [5.741913, 0.180831, 16.291363], [5.818822, 2.879986, 16.296991], [5.815954, 5.705222, 16.050216], [4.425652, 1.576183, 18.246141], [7.203564, -1.160719, 18.188476], [4.460206, 7.090857, 18.191122], [7.164482, 4.348847, 18.186674], [4.414637, -1.218826, 18.183575], [5.813998, 2.968734, -0.001807], [5.81304, 5.72021, -0.002804], [3.045798, 0.191362, -0.003051], [8.560988, 5.729229, -0.003338], [5.816303, 0.197477, -0.011615], [7.158436, 4.351541, 1.964568], [4.423941, -1.210111, 1.959235], [4.430679, 1.584217, 1.900374], [7.200519, -1.152798, 1.955302], [4.470476, 7.097433, 1.946962], [8.634552, 5.738116, 3.864025], [5.758357, 0.185979, 3.870739], [0.301295, 0.140646, 3.833887], [5.827998, 5.707276, 4.10011], [3.062278, 0.284504, 3.84897], [2.73601, -0.739383, 13.959269], [7.708083, 5.992079, 13.950439], [4.441354, 1.533535, 14.201278], [3.941023, 5.334405, 13.963725], [6.15934, 3.787439, 13.955081], [4.731411, -0.384787, 12.067332], [6.927995, -2.104504, 12.0595], [3.586986, 7.327488, 12.057951], [5.823814, 5.665694, 11.997339], [2.543532, 1.230079, 12.05752], [3.886409, 5.384648, 10.093197], [6.101054, 3.711021, 10.105508], [2.790458, -0.684485, 10.094099], [7.772018, 5.939543, 10.104846], [4.45276, 1.509224, 10.107224], [5.843506, 5.655238, 8.197578], [8.07126, 3.986216, 8.145051], [4.724995, -0.379406, 8.130015], [6.906009, -2.09567, 8.148298], [3.582423, 7.313686, 8.137749], [7.707392, 5.996577, 6.228368], [4.448156, 1.549104, 5.977487], [3.964127, 5.27809, 6.218256], [6.204105, 3.769903, 6.219467], [2.744604, -0.728036, 6.193324], [0.840367, -1.060392, 5.463836]]}, "relaxed_by_dft_angstrom": {"symbols": ["Pd", "Pd", "Pd", "Pd", "Pd", "Pd", "Pd", "Pd", "Pd", "Pd", "Pd", "Pd", "Pd", "Pd", "Pd", "Pd", "Pd", "Pd", "Pd", "Pd", "Pd", "Pd", "Pd", "Pd", "Pd", "Pd", "Pd", "Pd", "Pd", "Pd", "Pd", "Pd", "Pd", "Pd", "Pd", "Pd", "Pd", "Pd", "Pd", "Pd", "Pd", "Pd", "Pd", "Pd", "Pd", "Pd", "Pd", "Pd", "Pd", "Pd", "Pd", "Pd", "Pd", "Pd", "Pd", "Pd", "Pd", "Pd", "Pd", "Pd", "Pd", "Pd", "Pd", "Pd", "Pd", "Pd", "Pd", "Pd", "Pd", "Pd", "Pd", "Pd", "Pd", "Pd", "Pd", "Pd", "Pd", "Pd", "Pd", "Pd", "Pd", "Pd", "Pd", "Pd", "Pd", "Pd", "Pd", "Pd", "Pd", "Pd", "Pd", "Pd", "Pd", "Pd", "Pd", "Pd", "Pd", "Pd", "Pd", "Pd", "B"], "cell": [[8.290332, -2.763444, 0.0], [2.763444, 8.290332, 0.0], [0.0, 0.0, 20.149965]], "positions": [[8.561593, 3.024091, 16.285326], [3.12462, 2.968837, 16.290213], [2.981199, 5.710971, 16.293142], [0.289172, 0.11681, 16.300565], [8.581716, 0.17495, 16.04879], [9.953154, 4.334021, 18.252134], [4.440788, 4.371169, 18.188771], [7.22433, 1.559781, 18.182244], [1.636499, 1.588656, 18.18767], [1.65213, 4.309305, 18.18327], [0.287712, 0.204799, 0.000465], [8.569203, 0.1949, -0.00783], [8.562184, 2.943863, -0.002067], [3.036876, 2.973152, -0.005154], [3.052851, 5.719361, 0.000491], [1.641598, 1.610324, 1.948369], [1.645854, 4.321521, 1.970255], [9.938778, 4.336905, 1.893646], [4.433447, 4.371994, 1.960497], [7.218701, 1.561202, 1.964672], [3.109471, 2.983127, 3.874293], [2.984184, 5.734405, 3.864062], [5.798439, 2.890629, 3.862708], [8.580378, 0.179839, 4.109711], [8.53185, 3.019246, 3.881023], [8.265376, 2.02898, 13.960769], [2.179418, 3.228221, 13.949746], [9.969258, 4.300708, 14.198914], [6.707494, -0.19378, 13.966559], [0.633484, 1.019575, 13.955555], [1.968379, 5.146864, 12.062732], [4.160178, 3.423781, 12.061725], [6.347874, 1.801374, 12.073026], [8.592748, 0.138821, 12.004084], [8.069195, 3.998906, 12.06124], [6.651353, -0.134777, 10.113781], [0.57513, 0.951376, 10.097141], [8.314463, 2.079584, 10.108797], [2.247396, 3.172074, 10.104864], [9.972538, 4.276853, 10.098292], [8.583499, 0.129738, 8.202199], [2.551208, 1.241134, 8.144683], [1.962497, 5.115205, 8.141906], [4.180052, 3.415474, 8.142569], [6.355043, 1.795413, 8.130312], [2.182988, 3.199248, 6.239024], [9.917128, 4.273964, 5.99928], [6.683889, -0.19063, 6.218307], [0.598712, 1.013192, 6.244838], [8.278764, 1.992857, 6.221689], [3.029121, 0.261252, 16.284561], [8.649541, 5.728687, 16.291995], [5.740777, 0.180711, 16.291073], [5.819197, 2.880355, 16.297375], [5.816076, 5.703162, 16.050653], [4.424761, 1.577394, 18.244491], [7.202248, -1.161672, 18.187577], [4.459945, 7.090833, 18.190456], [7.163915, 4.348354, 18.187692], [4.413102, -1.218519, 18.182615], [5.813427, 2.966131, -0.001986], [5.812807, 5.718924, -0.002589], [3.044958, 0.191191, -0.003987], [8.561559, 5.728112, -0.004526], [5.814553, 0.196908, -0.013291], [7.158355, 4.35027, 1.963335], [4.425054, -1.209888, 1.95625], [4.429557, 1.582207, 1.90032], [7.199424, -1.153104, 1.950684], [4.470431, 7.094269, 1.943113], [8.631216, 5.73603, 3.863844], [5.758411, 0.186595, 3.871112], [0.297622, 0.150652, 3.822254], [5.833858, 5.704616, 4.09942], [3.060677, 0.271221, 3.846933], [2.737192, -0.738476, 13.959313], [7.706657, 5.990951, 13.950608], [4.439098, 1.535501, 14.200845], [3.938656, 5.336613, 13.963966], [6.155166, 3.788443, 13.954903], [4.729626, -0.383963, 12.067842], [6.927762, -2.104151, 12.061627], [3.585893, 7.328534, 12.059835], [5.822375, 5.66699, 11.998369], [2.542136, 1.231218, 12.058488], [3.886291, 5.385181, 10.094808], [6.102657, 3.711472, 10.107761], [2.788252, -0.68366, 10.09394], [7.770957, 5.941149, 10.107906], [4.452246, 1.510122, 10.109404], [5.847135, 5.65308, 8.197954], [8.07251, 3.987069, 8.147588], [4.726082, -0.376894, 8.136527], [6.907697, -2.093161, 8.152235], [3.583974, 7.311872, 8.139395], [7.718373, 5.994564, 6.233532], [4.447489, 1.556968, 5.976434], [3.964767, 5.281096, 6.220041], [6.209675, 3.76801, 6.216613], [2.760228, -0.720872, 6.205596], [0.853525, -1.059882, 5.45003]]}}, {"cell": "Σ5(100) twist boundary with one B", "site": "interstitial, 6 neighbours at 2.04–2.10 Å and the next at 3.48", "energy_from_the_grain_eV": -0.182, "k_mesh": [4, 4, 2], "energy_eV": -698723.9452492871, "stress_GPa": [[1.1379, 0.0, -0.0], [0.0, 1.1379, -0.0], [-0.0, -0.0, -1.3862]], "total_site_moment_bohr_magnetons": 0.0, "start_made_by": "relaxation in the learned potential PET-OMat", "start_angstrom": {"symbols": ["Pd", "Pd", "Pd", "Pd", "Pd", "Pd", "Pd", "Pd", "Pd", "Pd", "Pd", "Pd", "Pd", "Pd", "Pd", "Pd", "Pd", "Pd", "Pd", "Pd", "Pd", "Pd", "Pd", "Pd", "Pd", "Pd", "Pd", "Pd", "Pd", "Pd", "Pd", "Pd", "Pd", "Pd", "Pd", "Pd", "Pd", "Pd", "Pd", "Pd", "Pd", "Pd", "Pd", "Pd", "Pd", "Pd", "Pd", "Pd", "Pd", "Pd", "Pd", "Pd", "Pd", "Pd", "Pd", "Pd", "Pd", "Pd", "Pd", "Pd", "Pd", "Pd", "Pd", "Pd", "Pd", "Pd", "Pd", "Pd", "Pd", "Pd", "Pd", "Pd", "Pd", "Pd", "Pd", "Pd", "Pd", "Pd", "Pd", "Pd", "Pd", "Pd", "Pd", "Pd", "Pd", "Pd", "Pd", "Pd", "Pd", "Pd", "Pd", "Pd", "Pd", "Pd", "Pd", "Pd", "Pd", "Pd", "Pd", "Pd", "B"], "cell": [[8.290332, -2.763444, 0.0], [2.763444, 8.290332, 0.0], [0.0, 0.0, 20.149965]], "positions": [[8.561039, 2.98981, 16.287588], [3.121765, 2.926295, 16.289186], [2.974015, 5.666418, 16.287588], [0.297406, 0.079394, 16.287588], [8.574389, 0.15288, 16.045539], [9.956111, 4.298046, 18.238743], [4.442342, 4.324543, 18.183119], [7.219164, 1.521482, 18.183119], [1.639281, 1.547722, 18.183119], [1.65125, 4.266412, 18.177144], [0.288245, 0.16622, -0.019562], [8.574389, 0.15288, -0.011026], [8.5702, 2.902984, -0.019562], [3.039346, 2.92568, -0.001728], [3.060839, 5.675579, -0.019562], [1.618431, 1.566712, 1.965577], [1.676452, 4.281907, 1.939209], [9.956111, 4.298046, 1.876303], [4.461332, 4.345393, 1.965577], [7.240014, 1.502492, 1.965577], [3.068937, 3.04655, 3.912786], [3.02981, 5.755274, 3.85648], [5.941171, 2.894887, 3.912786], [8.574389, 0.15288, 4.127658], [8.649895, 2.934014, 3.85648], [8.243793, 2.033972, 13.957032], [2.167592, 3.245345, 13.957366], [9.956111, 4.298046, 14.203336], [6.690853, -0.176141, 13.957366], [0.614652, 1.035232, 13.957032], [1.949464, 5.1585, 12.068409], [4.143854, 3.436449, 12.062975], [6.33107, 1.81997, 12.062975], [8.574389, 0.15288, 12.001228], [8.053121, 4.014361, 12.068409], [6.631571, -0.11954, 10.10528], [0.557529, 0.964511, 10.112708], [8.300915, 2.104693, 10.112708], [2.226874, 3.188743, 10.10528], [9.956111, 4.298046, 10.109751], [8.574389, 0.15288, 8.221568], [2.517048, 1.235335, 8.149352], [1.934516, 5.164559, 8.145766], [4.129956, 3.446777, 8.149352], [6.341397, 1.833869, 8.149352], [2.118476, 3.242544, 6.280089], [9.956111, 4.298046, 5.984989], [6.739969, -0.17334, 6.280089], [0.63328, 0.999455, 6.224525], [8.225165, 2.069749, 6.224525], [3.03753, 0.227145, 16.289186], [8.647874, 5.693118, 16.287588], [5.73668, 0.142909, 16.289186], [5.820915, 2.842059, 16.289186], [5.810945, 5.679768, 16.045539], [4.429223, 1.534602, 18.252322], [7.207195, -1.197208, 18.177144], [4.460857, 7.046961, 18.177144], [7.161032, 4.312575, 18.177144], [4.416103, -1.25534, 18.183119], [5.820301, 2.924479, -0.001728], [5.810945, 5.679768, -0.011026], [3.038144, 0.144725, -0.001728], [8.561049, 5.683956, -0.019562], [5.819098, 0.143524, -0.001728], [7.176527, 4.287372, 1.939209], [4.397113, -1.276189, 1.965577], [4.429223, 1.534602, 1.898341], [7.181993, -1.212703, 1.939209], [4.445362, 7.072164, 1.939209], [8.592079, 5.604262, 3.85648], [5.789508, 0.022654, 3.912786], [0.20855, 0.13519, 3.85648], [5.810945, 5.679768, 4.127658], [2.917274, 0.174317, 3.912786], [2.718479, -0.727028, 13.957366], [7.692037, 6.010363, 13.957032], [4.429223, 1.534602, 14.198851], [3.929852, 5.349173, 13.957032], [6.139966, 3.796232, 13.957366], [4.714591, -0.367245, 12.062975], [6.908981, -2.089296, 12.068409], [3.568768, 7.345175, 12.068409], [5.810945, 5.679768, 12.001228], [2.527376, 1.249234, 12.062975], [3.859131, 5.406295, 10.112708], [6.083364, 3.736951, 10.10528], [2.775081, -0.667747, 10.10528], [7.762758, 5.95324, 10.112708], [4.429223, 1.534602, 10.101936], [5.810945, 5.679768, 8.221568], [8.05918, 4.029309, 8.145766], [4.72849, -0.377573, 8.149352], [6.92393, -2.095356, 8.145766], [3.562709, 7.330227, 8.145766], [7.727813, 6.028992, 6.224525], [4.429223, 1.534602, 6.056817], [3.894076, 5.330544, 6.224525], [6.137164, 3.845349, 6.280089], [2.721281, -0.776145, 6.280089], [4.429223, 1.534602, 3.994572]]}, "relaxed_by_dft_angstrom": {"symbols": ["Pd", "Pd", "Pd", "Pd", "Pd", "Pd", "Pd", "Pd", "Pd", "Pd", "Pd", "Pd", "Pd", "Pd", "Pd", "Pd", "Pd", "Pd", "Pd", "Pd", "Pd", "Pd", "Pd", "Pd", "Pd", "Pd", "Pd", "Pd", "Pd", "Pd", "Pd", "Pd", "Pd", "Pd", "Pd", "Pd", "Pd", "Pd", "Pd", "Pd", "Pd", "Pd", "Pd", "Pd", "Pd", "Pd", "Pd", "Pd", "Pd", "Pd", "Pd", "Pd", "Pd", "Pd", "Pd", "Pd", "Pd", "Pd", "Pd", "Pd", "Pd", "Pd", "Pd", "Pd", "Pd", "Pd", "Pd", "Pd", "Pd", "Pd", "Pd", "Pd", "Pd", "Pd", "Pd", "Pd", "Pd", "Pd", "Pd", "Pd", "Pd", "Pd", "Pd", "Pd", "Pd", "Pd", "Pd", "Pd", "Pd", "Pd", "Pd", "Pd", "Pd", "Pd", "Pd", "Pd", "Pd", "Pd", "Pd", "Pd", "B"], "cell": [[8.290332, -2.763444, 0.0], [2.763444, 8.290332, 0.0], [0.0, 0.0, 20.149965]], "positions": [[8.559419, 2.990225, 16.286839], [3.1198, 2.923913, 16.290375], [2.9736, 5.664799, 16.286839], [0.299026, 0.078979, 16.286839], [8.574389, 0.15288, 16.046564], [9.956111, 4.298046, 18.234709], [4.441819, 4.323266, 18.182492], [7.217887, 1.522005, 18.182492], [1.640558, 1.547199, 18.182492], [1.650113, 4.267117, 18.175554], [0.28737, 0.165088, -0.021834], [8.574389, 0.15288, -0.016496], [8.571076, 2.904116, -0.021834], [3.039172, 2.926375, -0.003503], [3.059709, 5.676455, -0.021834], [1.615836, 1.566122, 1.959701], [1.674494, 4.283868, 1.935679], [9.956111, 4.298046, 1.879967], [4.460743, 4.347988, 1.959701], [7.242609, 1.503082, 1.959701], [3.056359, 3.039788, 3.903132], [3.039098, 5.756718, 3.859436], [5.934408, 2.907466, 3.903132], [8.574389, 0.15288, 4.130532], [8.651339, 2.924727, 3.859436], [8.244862, 2.033362, 13.956973], [2.168891, 3.244024, 13.957455], [9.956111, 4.298046, 14.203833], [6.689555, -0.17482, 13.957455], [0.613583, 1.035842, 13.956973], [1.949585, 5.159168, 12.069915], [4.143318, 3.436108, 12.062583], [6.330729, 1.820506, 12.062583], [8.574389, 0.15288, 12.002903], [8.053788, 4.014239, 12.069915], [6.633481, -0.120865, 10.107123], [0.558277, 0.964915, 10.113413], [8.300168, 2.104288, 10.113413], [2.224964, 3.190069, 10.107123], [9.956111, 4.298046, 10.11162], [8.574389, 0.15288, 8.218788], [2.515317, 1.239762, 8.153157], [1.936013, 5.164687, 8.148661], [4.134383, 3.448508, 8.153157], [6.343129, 1.829442, 8.153157], [2.129741, 3.241797, 6.28173], [9.956111, 4.298046, 5.985207], [6.728704, -0.172593, 6.28173], [0.628101, 1.00103, 6.230557], [8.230344, 2.068174, 6.230557], [3.039912, 0.225179, 16.290375], [8.64829, 5.694737, 16.286839], [5.738645, 0.145291, 16.290375], [5.818533, 2.844025, 16.290375], [5.810945, 5.679768, 16.046564], [4.429223, 1.534602, 18.253158], [7.208333, -1.197913, 18.175554], [4.460152, 7.045824, 18.175554], [7.161737, 4.313712, 18.175554], [4.416626, -1.254062, 18.182492], [5.820996, 2.924653, -0.003503], [5.810945, 5.679768, -0.016496], [3.03745, 0.144551, -0.003503], [8.56218, 5.683081, -0.021834], [5.819273, 0.142829, -0.003503], [7.178489, 4.28933, 1.935679], [4.397702, -1.278784, 1.959701], [4.429223, 1.534602, 1.900844], [7.183951, -1.214664, 1.935679], [4.4434, 7.070205, 1.935679], [8.582792, 5.602818, 3.859436], [5.802086, 0.029416, 3.903132], [0.207106, 0.144477, 3.859436], [5.810945, 5.679768, 4.130532], [2.924037, 0.161738, 3.903132], [2.719801, -0.72573, 13.957455], [7.691427, 6.009295, 13.956973], [4.429223, 1.534602, 14.197876], [3.930462, 5.350241, 13.956973], [6.138645, 3.794934, 13.957455], [4.715127, -0.366904, 12.062583], [6.90886, -2.089964, 12.069915], [3.568101, 7.345297, 12.069915], [5.810945, 5.679768, 12.002903], [2.527716, 1.248698, 12.062583], [3.859536, 5.405547, 10.113413], [6.08469, 3.73886, 10.107123], [2.773756, -0.669656, 10.107123], [7.762353, 5.953989, 10.113413], [4.429223, 1.534602, 10.099779], [5.810945, 5.679768, 8.218788], [8.059308, 4.027812, 8.148661], [4.724063, -0.379304, 8.153157], [6.922432, -2.095483, 8.148661], [3.562581, 7.331724, 8.148661], [7.726239, 6.023812, 6.230557], [4.429223, 1.534602, 6.064482], [3.89565, 5.335724, 6.230557], [6.136417, 3.834083, 6.28173], [2.722028, -0.76488, 6.28173], [4.429223, 1.534602, 4.005289]]}}, {"cell": "Σ5(100) twist boundary with one B", "site": "interstitial, 6 neighbours at 2.03–2.15 Å and the next at 3.36", "energy_from_the_grain_eV": -0.141, "k_mesh": [4, 4, 2], "energy_eV": -698723.9087060867, "stress_GPa": [[1.1425, 0.0, -0.0], [0.0, 1.1425, 0.0], [-0.0, 0.0, -1.3045]], "total_site_moment_bohr_magnetons": 0.0, "start_made_by": "relaxation in the learned potential PET-OMat", "start_angstrom": {"symbols": ["Pd", "Pd", "Pd", "Pd", "Pd", "Pd", "Pd", "Pd", "Pd", "Pd", "Pd", "Pd", "Pd", "Pd", "Pd", "Pd", "Pd", "Pd", "Pd", "Pd", "Pd", "Pd", "Pd", "Pd", "Pd", "Pd", "Pd", "Pd", "Pd", "Pd", "Pd", "Pd", "Pd", "Pd", "Pd", "Pd", "Pd", "Pd", "Pd", "Pd", "Pd", "Pd", "Pd", "Pd", "Pd", "Pd", "Pd", "Pd", "Pd", "Pd", "Pd", "Pd", "Pd", "Pd", "Pd", "Pd", "Pd", "Pd", "Pd", "Pd", "Pd", "Pd", "Pd", "Pd", "Pd", "Pd", "Pd", "Pd", "Pd", "Pd", "Pd", "Pd", "Pd", "Pd", "Pd", "Pd", "Pd", "Pd", "Pd", "Pd", "Pd", "Pd", "Pd", "Pd", "Pd", "Pd", "Pd", "Pd", "Pd", "Pd", "Pd", "Pd", "Pd", "Pd", "Pd", "Pd", "Pd", "Pd", "Pd", "Pd", "B"], "cell": [[8.290332, -2.763444, 0.0], [2.763444, 8.290332, 0.0], [0.0, 0.0, 20.149965]], "positions": [[8.562236, 2.994401, 16.331], [3.110099, 2.930879, 16.313122], [2.969424, 5.667616, 16.331], [0.296209, 0.074803, 16.331], [8.574388, 0.15288, 16.085077], [9.95611, 4.298046, 18.287627], [4.439276, 4.323093, 18.213676], [7.217713, 1.524549, 18.213676], [1.640732, 1.544656, 18.213676], [1.648609, 4.267243, 18.221595], [0.292989, 0.162438, 0.026555], [8.574388, 0.15288, 0.024763], [8.565456, 2.906766, 0.026555], [3.037455, 2.918246, 0.023137], [3.057058, 5.670835, 0.026555], [1.637971, 1.546456, 1.983095], [1.651737, 4.266186, 1.981728], [9.95611, 4.298046, 1.917077], [4.441076, 4.325854, 1.983095], [7.220474, 1.522749, 1.983095], [3.120575, 2.927441, 3.877324], [2.972685, 5.667143, 3.871466], [5.822061, 2.84325, 3.877324], [8.574388, 0.15288, 4.119185], [8.561763, 2.991139, 3.871466], [8.252657, 2.057345, 13.992301], [2.132461, 3.256981, 13.979858], [9.95611, 4.298046, 14.220337], [6.725984, -0.187777, 13.979858], [0.605788, 1.011859, 13.992301], [1.909323, 5.163697, 12.054458], [4.112972, 3.533483, 12.049727], [6.428103, 1.850852, 12.049727], [8.574388, 0.15288, 11.992327], [8.058317, 4.054502, 12.054458], [6.655849, -0.133022, 10.061665], [0.554477, 0.957324, 10.057186], [8.303967, 2.111881, 10.057186], [2.202596, 3.202225, 10.061665], [9.95611, 4.298046, 10.069532], [8.574388, 0.15288, 8.158755], [2.522891, 1.246162, 8.111432], [1.951296, 5.163452, 8.09074], [4.140783, 3.440933, 8.111432], [6.335553, 1.823042, 8.111432], [2.171613, 3.241828, 6.211932], [9.95611, 4.298046, 5.954821], [6.686831, -0.172624, 6.211932], [0.612501, 1.037027, 6.200489], [8.245943, 2.032178, 6.200489], [3.032946, 0.215479, 16.313122], [8.652465, 5.69192, 16.331], [5.748345, 0.138326, 16.313122], [5.825499, 2.853725, 16.313122], [5.810944, 5.679768, 16.085077], [4.429222, 1.534602, 18.269446], [7.209836, -1.198038, 18.221595], [4.460026, 7.044321, 18.221595], [7.161863, 4.315215, 18.221595], [4.419169, -1.253889, 18.213676], [5.812867, 2.926369, 0.023137], [5.810944, 5.679768, 0.024763], [3.045578, 0.142835, 0.023137], [8.56483, 5.688701, 0.026555], [5.820989, 0.150958, 0.023137], [7.160806, 4.312087, 1.981728], [4.417369, -1.256649, 1.983095], [4.429222, 1.534602, 1.920839], [7.206708, -1.196981, 1.981728], [4.461083, 7.047449, 1.981728], [8.649204, 5.692393, 3.871466], [5.73787, 0.141763, 3.877324], [0.296682, 0.078065, 3.871466], [5.810944, 5.679768, 4.119185], [3.036383, 0.225955, 3.877324], [2.706843, -0.762159, 13.979858], [7.715409, 6.0015, 13.992301], [4.429222, 1.534602, 14.261983], [3.90648, 5.358036, 13.992301], [6.151602, 3.831363, 13.979858], [4.745472, -0.464278, 12.049727], [6.949122, -2.094493, 12.054458], [3.563571, 7.305034, 12.054458], [5.810944, 5.679768, 11.992327], [2.430342, 1.218352, 12.049727], [3.851944, 5.409347, 10.057186], [6.096845, 3.761228, 10.061665], [2.761598, -0.692024, 10.061665], [7.769945, 5.950188, 10.057186], [4.429222, 1.534602, 10.062877], [5.810944, 5.679768, 8.158755], [8.058072, 4.012528, 8.09074], [4.717662, -0.371729, 8.111432], [6.907148, -2.094248, 8.09074], [3.563816, 7.347008, 8.09074], [7.690242, 6.008213, 6.200489], [4.429222, 1.534602, 5.973438], [3.931647, 5.351323, 6.200489], [6.136449, 3.792211, 6.211932], [2.721996, -0.723007, 6.211932], [4.429222, 1.534602, 12.195746]]}, "relaxed_by_dft_angstrom": {"symbols": ["Pd", "Pd", "Pd", "Pd", "Pd", "Pd", "Pd", "Pd", "Pd", "Pd", "Pd", "Pd", "Pd", "Pd", "Pd", "Pd", "Pd", "Pd", "Pd", "Pd", "Pd", "Pd", "Pd", "Pd", "Pd", "Pd", "Pd", "Pd", "Pd", "Pd", "Pd", "Pd", "Pd", "Pd", "Pd", "Pd", "Pd", "Pd", "Pd", "Pd", "Pd", "Pd", "Pd", "Pd", "Pd", "Pd", "Pd", "Pd", "Pd", "Pd", "Pd", "Pd", "Pd", "Pd", "Pd", "Pd", "Pd", "Pd", "Pd", "Pd", "Pd", "Pd", "Pd", "Pd", "Pd", "Pd", "Pd", "Pd", "Pd", "Pd", "Pd", "Pd", "Pd", "Pd", "Pd", "Pd", "Pd", "Pd", "Pd", "Pd", "Pd", "Pd", "Pd", "Pd", "Pd", "Pd", "Pd", "Pd", "Pd", "Pd", "Pd", "Pd", "Pd", "Pd", "Pd", "Pd", "Pd", "Pd", "Pd", "Pd", "B"], "cell": [[8.290332, -2.763444, 0.0], [2.763444, 8.290332, 0.0], [0.0, 0.0, 20.149965]], "positions": [[8.562443, 2.993807, 16.332172], [3.10504, 2.931773, 16.318448], [2.970017, 5.667822, 16.332172], [0.296002, 0.075397, 16.332172], [8.574388, 0.15288, 16.083567], [9.95611, 4.298046, 18.287653], [4.439367, 4.322986, 18.213858], [7.217606, 1.524457, 18.213858], [1.640838, 1.544747, 18.213858], [1.647418, 4.268269, 18.221856], [0.293871, 0.161976, 0.026604], [8.574388, 0.15288, 0.024336], [8.564574, 2.907228, 0.026604], [3.037907, 2.918144, 0.022844], [3.056596, 5.669954, 0.026604], [1.638057, 1.546361, 1.983219], [1.6516, 4.265801, 1.981126], [9.95611, 4.298046, 1.916632], [4.440981, 4.325768, 1.983219], [7.220388, 1.522843, 1.983219], [3.119999, 2.926931, 3.877192], [2.973644, 5.667964, 3.870538], [5.821551, 2.843825, 3.877192], [8.574388, 0.15288, 4.117699], [8.562584, 2.99018, 3.870538], [8.257768, 2.05743, 13.993428], [2.138183, 3.254537, 13.977665], [9.95611, 4.298046, 14.21934], [6.720262, -0.185333, 13.977665], [0.600677, 1.011775, 13.993428], [1.909802, 5.164219, 12.054921], [4.115703, 3.532875, 12.047014], [6.427495, 1.848121, 12.047014], [8.574388, 0.15288, 11.994329], [8.058839, 4.054022, 12.054921], [6.656998, -0.134033, 10.05883], [0.554885, 0.956613, 10.055386], [8.30356, 2.112591, 10.055386], [2.201446, 3.203237, 10.05883], [9.95611, 4.298046, 10.069219], [8.574388, 0.15288, 8.156821], [2.523727, 1.246401, 8.109439], [1.950767, 5.16369, 8.088435], [4.141021, 3.440097, 8.109439], [6.334718, 1.822803, 8.109439], [2.170388, 3.239844, 6.211245], [9.95611, 4.298046, 5.954113], [6.688056, -0.17064, 6.211245], [0.612407, 1.035661, 6.200737], [8.246038, 2.033543, 6.200737], [3.032051, 0.210419, 16.318448], [8.651871, 5.691714, 16.332172], [5.753405, 0.137431, 16.318448], [5.826393, 2.858785, 16.318448], [5.810944, 5.679768, 16.083567], [4.429222, 1.534602, 18.266273], [7.211027, -1.199064, 18.221856], [4.459, 7.043129, 18.221856], [7.162889, 4.316407, 18.221856], [4.419078, -1.253782, 18.213858], [5.812765, 2.925917, 0.022844], [5.810944, 5.679768, 0.024336], [3.04568, 0.143287, 0.022844], [8.565292, 5.689583, 0.026604], [5.820537, 0.15106, 0.022844], [7.160421, 4.312225, 1.981126], [4.417463, -1.256564, 1.983219], [4.429222, 1.534602, 1.92048], [7.206845, -1.196597, 1.981126], [4.461467, 7.047312, 1.981126], [8.648244, 5.691573, 3.870538], [5.738446, 0.142273, 3.877192], [0.295861, 0.079024, 3.870538], [5.810944, 5.679768, 4.117699], [3.036894, 0.225379, 3.877192], [2.709287, -0.756438, 13.977665], [7.715494, 5.996389, 13.993428], [4.429222, 1.534602, 14.27654], [3.906395, 5.363147, 13.993428], [6.149158, 3.825642, 13.977665], [4.742741, -0.463671, 12.047014], [6.948642, -2.095015, 12.054921], [3.563049, 7.305514, 12.054921], [5.810944, 5.679768, 11.994329], [2.430949, 1.221083, 12.047014], [3.851234, 5.40894, 10.055386], [6.097858, 3.762378, 10.05883], [2.760587, -0.693174, 10.05883], [7.770655, 5.950596, 10.055386], [4.429222, 1.534602, 10.069195], [5.810944, 5.679768, 8.156821], [8.05831, 4.013057, 8.088435], [4.717423, -0.370893, 8.109439], [6.907678, -2.094486, 8.088435], [3.563578, 7.346479, 8.088435], [7.691607, 6.008119, 6.200737], [4.429222, 1.534602, 5.973303], [3.930281, 5.351418, 6.200737], [6.134464, 3.793436, 6.211245], [2.72398, -0.724232, 6.211245], [4.429222, 1.534602, 12.217812]]}}], "run_times": ["r²SCAN equation of state in the DFT code (1 atoms): 6 s on 16 vCPUs (AMD EPYC).", "vibrations with the learned potential PET-OMat (108 atoms): 68 s on 16 vCPUs (Intel Xeon).", "search for sites, and vibrations, with the learned potential PET-OMat, 4 runs (88 to 108 atoms): 132 to 310 s each on 16 vCPUs (AMD EPYC).", "r²SCAN relaxation, 15 runs (88 to 109 atoms): 31 to 1,228 s each on 16 vCPUs (AMD EPYC, Intel Xeon).", "search for the boundary's structure with the learned potential PET-OMat, 3 runs (88 to 100 atoms): 54 to 67 s each on 16 vCPUs (AMD EPYC, Intel Xeon)."]}